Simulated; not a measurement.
{"material": "Ti in Rh at 400 K", "family": "solutes at the grain boundaries of liners, plugs and other chip metals", "design": {"metal": "Rh", "solute": "Ti", "kelvin": 400}, "subject": "A solute's segregation to high-angle grain boundaries of a metal", "method": "The DFT code: r²SCAN with PAW at 420 eV and Gaussian smearing of 0.2 eV, extrapolated to none, with spin where the host is Co, and a starting spin on solutes that may keep one. One solute lies in a crystal of 96 to 128 atoms, or at one of three high-angle boundaries in a periodic bicrystal of 80 to 112. The learned potential PET-OMat (or PET-MAD, for Ti, and for O and F in Co, Mo and W) picks up to four sites at each, and DFT relaxes them. The boundaries' widths, the harmonic vibrations and the thermal expansion come from such a potential. White and Coghlan's isotherm combines the sites. Each energy is corrected, from DFT's stress, for the strain that the cell would release if the grain could swell or the boundary widen. The boundary's stiffness is the potential's.", "check_against_measurements": {"summary": "No usable free energy of one solute was found measured in any of these metals, so the checks are on others. On fourteen pairs in Cu, Ni, Al, Pt and Nb, the change between two solutes was 0.28 eV off, against 0.46 for predicting no change, and on ten in Fe it was 0.55 against 0.35, mostly since P and S were 1.1 and 0.7 eV too strong, with nearly every large change in the right direction. The measured values were about 0.6 of ours, so the error grows with the strength. Four pairs in hcp metals were checked, which is too few for a verdict. Ca and Y in Mg (−0.37 and −0.25 eV) were near the −0.32 and −0.27 that we derived from single boundaries' profiles (Mouhib 2024, whose own value from the peak is about −0.16, and Robson 2016). Co and Cr in Zr were too strong by 1.2 and 0.5 eV, against tracer diffusion's −0.07 and 0 (Corvalán Moya 2007), and the cause is unchecked. In an as-grown Ru film, which needn't be at equilibrium, one impurity that segregates in our calculation wasn't enriched at the boundaries (Wang and co-workers). Nothing checks the deepest site or the added volume, and the clean boundaries' energies, which the reports print, failed a check against hot metals, by threefold in W and Mo.", "properties": {"free energy of segregation to the boundaries": {"bar": "unchecked", "least_change_taken_as_resolved": "0.7 eV"}}, "failed": {"a clean boundary's energy": "an error in a change of 0.60 in the logarithm, against a bar of 0.30 and 0.50 for predicting no change"}}, "limits": "Three ordered boundaries stand for a polycrystal's. The sites fill independently, so solutes neither attract nor repel one another, beyond their own images 5 to 10 Å away. Whether the solute would dissolve or precipitate isn't tested. A site is set aside if the boundary rebuilds around it and stays so without the solute. In the small cell one grain can slide about 1 Å towards a solute. Such sites are kept, and their number is rough. A solute with no preference comes out near −0.05 eV, since the sites that are counted can make several monolayers. The boundaries in Ti, hcp Co and Au include twins or other boundaries of low energy, since some that are more general rebuild in the potential. r²SCAN in the DFT code gives hcp Co a fault of −75 mJ/m², against a measured 27 (Korner 1983), and magnetises Pd, which is held nonmagnetic here. The causes are unchecked. A solute with spin starts from one state in each cell, and no lower one is sought. In test cells of non-magnetic metals, of which only Cu's had a grain boundary, other starts lowered none by more than 0.13 eV, except Co in Au (0.7 eV). At the twist boundaries of Ti and hcp Co, the k-mesh lacks some of the cell's symmetry along its long axis, which the DFT code may warn of. The effect wasn't measured.", "values": [{"property": "volume that one dissolved atom adds", "value": 1.082, "unit": "Å³"}, {"property": "free energy of segregation to the boundaries", "value": -0.164, "unit": "eV"}, {"property": "segregation energy at the deepest site that was calculated", "value": -0.181, "unit": "eV"}], "free_energy_of_segregation_eV_by_kelvin": {"400": -0.164, "500": -0.166, "600": -0.168, "700": -0.172, "800": -0.177, "900": -0.182}, "report": "Rh is fcc here, with a = 3.800 Å and a bulk modulus of 282 GPa.\nIn the grain, Ti (in place of one Rh, 12 neighbours at 2.67 Å and the next at 3.79) changes the volume by +1.08 Å³, or +8% of one Rh atom's. The learned potential PET-OMat relaxed that cell, and r²SCAN relaxed it further.\nThe energy to move one Ti from the grain to each site, without vibrations, so that a negative one attracts it. The learned potential PET-OMat picked and first relaxed these sites, and r²SCAN in the DFT code relaxed them further wherever its forces asked for that. A site's number names a place in that clean boundary, and is the same for every solute in this metal. Its count can take in other sites that are nearly alike.\n  Σ5(210) tilt, clean 1.48 J/m² at 0 K:\n    -0.15 eV, counted as 6.2 sites/nm² (in place of one Rh, 0.1 Å from site 4, 12 neighbours at 2.55–2.79 Å and the next at 3.65)\n    -0.10 eV, counted as 6.2 sites/nm² (in place of one Rh, 0.1 Å from site 4, 12 neighbours at 2.56–2.82 Å and the next at 3.67)\n    -0.08 eV, counted as 6.2 sites/nm² (in place of one Rh, 0.1 Å from site 3, 11 neighbours at 2.56–2.84 Å and the next at 3.49)\n  Σ9(221) tilt, clean 1.19 J/m² at 0 K:\n    -0.16 eV, counted as 9.2 sites/nm² (in place of one Rh, 0.0 Å from site 6, with like sites only 2.68 Å apart, 12 neighbours at 2.64–2.73 Å and the next at 3.76)\n    -0.03 eV, counted as 9.2 sites/nm² (in place of one Rh, 0.2 Å from site 2, with like sites only 2.69 Å apart, 11 neighbours at 2.45–3.10 Å and the next at 3.61)\n    +0.07 eV, counted as 9.2 sites/nm² (in place of one Rh, 0.1 Å from site 4, with like sites only 2.69 Å apart, 11 neighbours at 2.62–2.73 Å and the next at 3.64)\n  Σ5(100) twist, clean 1.22 J/m² at 0 K:\n    -0.18 eV, counted as 22.2 sites/nm² (in place of one Rh, 0.1 Å from site 3, with like sites only 2.67 Å apart, 12 neighbours at 2.60–2.74 Å and the next at 3.74)\n    +0.01 eV, counted as 22.2 sites/nm² (in place of one Rh, 0.1 Å from site 1, with like sites only 2.46 Å apart, 10 neighbours at 2.39–2.73 Å and the next at 3.37)\n    +0.05 eV, counted as 5.5 sites/nm² (in place of one Rh, 0.1 Å from site 2, 12 neighbours at 2.72–2.80 Å and the next at 3.75)\nTo the three boundaries together, at 400 K and a quarter of a monolayer, the free energy of segregation is -0.16 eV. It would be -0.16 without the vibrations and thermal expansion, which are the learned potential's, on the structures that it relaxed.", "cells": [{"cell": "clean grain", "k_mesh": [6, 6, 6], "energy_eV": -692849.3279165209, "stress_GPa": [[-0.2297, 0.0, -0.0], [0.0, -0.2297, 0.0], [-0.0, 0.0, -0.2297]], "total_site_moment_bohr_magnetons": 0.0, "start_made_by": "the ideal lattice", "start_angstrom": {"symbols": ["Rh", "Rh", "Rh", "Rh", "Rh", "Rh", "Rh", "Rh", "Rh", "Rh", "Rh", "Rh", "Rh", "Rh", "Rh", "Rh", "Rh", "Rh", "Rh", "Rh", "Rh", "Rh", "Rh", "Rh", "Rh", "Rh", "Rh", "Rh", "Rh", "Rh", "Rh", "Rh", "Rh", "Rh", "Rh", "Rh", "Rh", "Rh", "Rh", "Rh", "Rh", "Rh", "Rh", "Rh", "Rh", "Rh", "Rh", "Rh", "Rh", "Rh", "Rh", "Rh", "Rh", "Rh", "Rh", "Rh", "Rh", "Rh", "Rh", "Rh", "Rh", "Rh", "Rh", "Rh", "Rh", "Rh", "Rh", "Rh", "Rh", "Rh", "Rh", "Rh", "Rh", "Rh", "Rh", "Rh", "Rh", "Rh", "Rh", "Rh", "Rh", "Rh", "Rh", "Rh", "Rh", "Rh", "Rh", "Rh", "Rh", "Rh", "Rh", "Rh", "Rh", "Rh", "Rh", "Rh", "Rh", "Rh", "Rh", "Rh", "Rh", "Rh", "Rh", "Rh", "Rh", "Rh", "Rh", "Rh"], "cell": [[11.3991, 0.0, 0.0], [0.0, 11.3991, 0.0], [0.0, 0.0, 11.3991]], "positions": [[0.0, 0.0, 0.0], [0.0, 1.89985, 1.89985], [1.89985, 0.0, 1.89985], [1.89985, 1.89985, 0.0], [0.0, 0.0, 3.7997], [0.0, 1.89985, 5.69955], [1.89985, 0.0, 5.69955], [1.89985, 1.89985, 3.7997], [0.0, 0.0, 7.5994], [0.0, 1.89985, 9.49925], [1.89985, 0.0, 9.49925], [1.89985, 1.89985, 7.5994], [0.0, 3.7997, 0.0], [0.0, 5.69955, 1.89985], [1.89985, 3.7997, 1.89985], [1.89985, 5.69955, 0.0], [0.0, 3.7997, 3.7997], [0.0, 5.69955, 5.69955], [1.89985, 3.7997, 5.69955], [1.89985, 5.69955, 3.7997], [0.0, 3.7997, 7.5994], [0.0, 5.69955, 9.49925], [1.89985, 3.7997, 9.49925], [1.89985, 5.69955, 7.5994], [0.0, 7.5994, 0.0], [0.0, 9.49925, 1.89985], [1.89985, 7.5994, 1.89985], [1.89985, 9.49925, 0.0], [0.0, 7.5994, 3.7997], [0.0, 9.49925, 5.69955], [1.89985, 7.5994, 5.69955], [1.89985, 9.49925, 3.7997], [0.0, 7.5994, 7.5994], [0.0, 9.49925, 9.49925], [1.89985, 7.5994, 9.49925], [1.89985, 9.49925, 7.5994], [3.7997, 0.0, 0.0], [3.7997, 1.89985, 1.89985], [5.69955, 0.0, 1.89985], [5.69955, 1.89985, 0.0], [3.7997, 0.0, 3.7997], [3.7997, 1.89985, 5.69955], [5.69955, 0.0, 5.69955], [5.69955, 1.89985, 3.7997], [3.7997, 0.0, 7.5994], [3.7997, 1.89985, 9.49925], [5.69955, 0.0, 9.49925], [5.69955, 1.89985, 7.5994], [3.7997, 3.7997, 0.0], [3.7997, 5.69955, 1.89985], [5.69955, 3.7997, 1.89985], [5.69955, 5.69955, 0.0], [3.7997, 3.7997, 3.7997], [3.7997, 5.69955, 5.69955], [5.69955, 3.7997, 5.69955], [5.69955, 5.69955, 3.7997], [3.7997, 3.7997, 7.5994], [3.7997, 5.69955, 9.49925], [5.69955, 3.7997, 9.49925], [5.69955, 5.69955, 7.5994], [3.7997, 7.5994, 0.0], [3.7997, 9.49925, 1.89985], [5.69955, 7.5994, 1.89985], [5.69955, 9.49925, 0.0], [3.7997, 7.5994, 3.7997], [3.7997, 9.49925, 5.69955], [5.69955, 7.5994, 5.69955], [5.69955, 9.49925, 3.7997], [3.7997, 7.5994, 7.5994], [3.7997, 9.49925, 9.49925], [5.69955, 7.5994, 9.49925], [5.69955, 9.49925, 7.5994], [7.5994, 0.0, 0.0], [7.5994, 1.89985, 1.89985], [9.49925, 0.0, 1.89985], [9.49925, 1.89985, 0.0], [7.5994, 0.0, 3.7997], [7.5994, 1.89985, 5.69955], [9.49925, 0.0, 5.69955], [9.49925, 1.89985, 3.7997], [7.5994, 0.0, 7.5994], [7.5994, 1.89985, 9.49925], [9.49925, 0.0, 9.49925], [9.49925, 1.89985, 7.5994], [7.5994, 3.7997, 0.0], [7.5994, 5.69955, 1.89985], [9.49925, 3.7997, 1.89985], [9.49925, 5.69955, 0.0], [7.5994, 3.7997, 3.7997], [7.5994, 5.69955, 5.69955], [9.49925, 3.7997, 5.69955], [9.49925, 5.69955, 3.7997], [7.5994, 3.7997, 7.5994], [7.5994, 5.69955, 9.49925], [9.49925, 3.7997, 9.49925], [9.49925, 5.69955, 7.5994], [7.5994, 7.5994, 0.0], [7.5994, 9.49925, 1.89985], [9.49925, 7.5994, 1.89985], [9.49925, 9.49925, 0.0], [7.5994, 7.5994, 3.7997], [7.5994, 9.49925, 5.69955], [9.49925, 7.5994, 5.69955], [9.49925, 9.49925, 3.7997], [7.5994, 7.5994, 7.5994], [7.5994, 9.49925, 9.49925], [9.49925, 7.5994, 9.49925], [9.49925, 9.49925, 7.5994]]}, "relaxed_by_dft_angstrom": {"symbols": ["Rh", "Rh", "Rh", "Rh", "Rh", "Rh", "Rh", "Rh", "Rh", "Rh", "Rh", "Rh", "Rh", "Rh", "Rh", "Rh", "Rh", "Rh", "Rh", "Rh", "Rh", "Rh", "Rh", "Rh", "Rh", "Rh", "Rh", "Rh", "Rh", "Rh", "Rh", "Rh", "Rh", "Rh", "Rh", "Rh", "Rh", "Rh", "Rh", "Rh", "Rh", "Rh", "Rh", "Rh", "Rh", "Rh", "Rh", "Rh", "Rh", "Rh", "Rh", "Rh", "Rh", "Rh", "Rh", "Rh", "Rh", "Rh", "Rh", "Rh", "Rh", "Rh", "Rh", "Rh", "Rh", "Rh", "Rh", "Rh", "Rh", "Rh", "Rh", "Rh", "Rh", "Rh", "Rh", "Rh", "Rh", "Rh", "Rh", "Rh", "Rh", "Rh", "Rh", "Rh", "Rh", "Rh", "Rh", "Rh", "Rh", "Rh", "Rh", "Rh", "Rh", "Rh", "Rh", "Rh", "Rh", "Rh", "Rh", "Rh", "Rh", "Rh", "Rh", "Rh", "Rh", "Rh", "Rh", "Rh"], "cell": [[11.3991, 0.0, 0.0], [0.0, 11.3991, 0.0], [0.0, 0.0, 11.3991]], "positions": [[-0.0, -0.0, -0.0], [-0.0, 1.89985, 1.89985], [1.89985, -0.0, 1.89985], [1.89985, 1.89985, -0.0], [-0.0, -0.0, 3.7997], [-0.0, 1.89985, 5.69955], [1.89985, -0.0, 5.69955], [1.89985, 1.89985, 3.7997], [-0.0, -0.0, 7.5994], [-0.0, 1.89985, 9.49925], [1.89985, -0.0, 9.49925], [1.89985, 1.89985, 7.5994], [-0.0, 3.7997, -0.0], [-0.0, 5.69955, 1.89985], [1.89985, 3.7997, 1.89985], [1.89985, 5.69955, -0.0], [-0.0, 3.7997, 3.7997], [-0.0, 5.69955, 5.69955], [1.89985, 3.7997, 5.69955], [1.89985, 5.69955, 3.7997], [-0.0, 3.7997, 7.5994], [-0.0, 5.69955, 9.49925], [1.89985, 3.7997, 9.49925], [1.89985, 5.69955, 7.5994], [-0.0, 7.5994, -0.0], [-0.0, 9.49925, 1.89985], [1.89985, 7.5994, 1.89985], [1.89985, 9.49925, -0.0], [-0.0, 7.5994, 3.7997], [-0.0, 9.49925, 5.69955], [1.89985, 7.5994, 5.69955], [1.89985, 9.49925, 3.7997], [-0.0, 7.5994, 7.5994], [-0.0, 9.49925, 9.49925], [1.89985, 7.5994, 9.49925], [1.89985, 9.49925, 7.5994], [3.7997, -0.0, -0.0], [3.7997, 1.89985, 1.89985], [5.69955, -0.0, 1.89985], [5.69955, 1.89985, -0.0], [3.7997, -0.0, 3.7997], [3.7997, 1.89985, 5.69955], [5.69955, -0.0, 5.69955], [5.69955, 1.89985, 3.7997], [3.7997, -0.0, 7.5994], [3.7997, 1.89985, 9.49925], [5.69955, -0.0, 9.49925], [5.69955, 1.89985, 7.5994], [3.7997, 3.7997, -0.0], [3.7997, 5.69955, 1.89985], [5.69955, 3.7997, 1.89985], [5.69955, 5.69955, -0.0], [3.7997, 3.7997, 3.7997], [3.7997, 5.69955, 5.69955], [5.69955, 3.7997, 5.69955], [5.69955, 5.69955, 3.7997], [3.7997, 3.7997, 7.5994], [3.7997, 5.69955, 9.49925], [5.69955, 3.7997, 9.49925], [5.69955, 5.69955, 7.5994], [3.7997, 7.5994, -0.0], [3.7997, 9.49925, 1.89985], [5.69955, 7.5994, 1.89985], [5.69955, 9.49925, -0.0], [3.7997, 7.5994, 3.7997], [3.7997, 9.49925, 5.69955], [5.69955, 7.5994, 5.69955], [5.69955, 9.49925, 3.7997], [3.7997, 7.5994, 7.5994], [3.7997, 9.49925, 9.49925], [5.69955, 7.5994, 9.49925], [5.69955, 9.49925, 7.5994], [7.5994, -0.0, -0.0], [7.5994, 1.89985, 1.89985], [9.49925, -0.0, 1.89985], [9.49925, 1.89985, -0.0], [7.5994, -0.0, 3.7997], [7.5994, 1.89985, 5.69955], [9.49925, -0.0, 5.69955], [9.49925, 1.89985, 3.7997], [7.5994, -0.0, 7.5994], [7.5994, 1.89985, 9.49925], [9.49925, -0.0, 9.49925], [9.49925, 1.89985, 7.5994], [7.5994, 3.7997, -0.0], [7.5994, 5.69955, 1.89985], [9.49925, 3.7997, 1.89985], [9.49925, 5.69955, -0.0], [7.5994, 3.7997, 3.7997], [7.5994, 5.69955, 5.69955], [9.49925, 3.7997, 5.69955], [9.49925, 5.69955, 3.7997], [7.5994, 3.7997, 7.5994], [7.5994, 5.69955, 9.49925], [9.49925, 3.7997, 9.49925], [9.49925, 5.69955, 7.5994], [7.5994, 7.5994, -0.0], [7.5994, 9.49925, 1.89985], [9.49925, 7.5994, 1.89985], [9.49925, 9.49925, -0.0], [7.5994, 7.5994, 3.7997], [7.5994, 9.49925, 5.69955], [9.49925, 7.5994, 5.69955], [9.49925, 9.49925, 3.7997], [7.5994, 7.5994, 7.5994], [7.5994, 9.49925, 9.49925], [9.49925, 7.5994, 9.49925], [9.49925, 9.49925, 7.5994]]}}, {"cell": "grain with one Ti", "site": "in place of one Rh, 12 neighbours at 2.67 Å and the next at 3.79", "energy_from_the_grain_eV": 0.0, "k_mesh": [6, 6, 6], "energy_eV": -688941.0668440161, "stress_GPa": [[-0.4358, 0.0, -0.0], [0.0, -0.4358, -0.0], [-0.0, -0.0, -0.4358]], "total_site_moment_bohr_magnetons": 0.0, "start_made_by": "relaxation in the learned potential PET-OMat", "start_angstrom": {"symbols": ["Ti", "Rh", "Rh", "Rh", "Rh", "Rh", "Rh", "Rh", "Rh", "Rh", "Rh", "Rh", "Rh", "Rh", "Rh", "Rh", "Rh", "Rh", "Rh", "Rh", "Rh", "Rh", "Rh", "Rh", "Rh", "Rh", "Rh", "Rh", "Rh", "Rh", "Rh", "Rh", "Rh", "Rh", "Rh", "Rh", "Rh", "Rh", "Rh", "Rh", "Rh", "Rh", "Rh", "Rh", "Rh", "Rh", "Rh", "Rh", "Rh", "Rh", "Rh", "Rh", "Rh", "Rh", "Rh", "Rh", "Rh", "Rh", "Rh", "Rh", "Rh", "Rh", "Rh", "Rh", "Rh", "Rh", "Rh", "Rh", "Rh", "Rh", "Rh", "Rh", "Rh", "Rh", "Rh", "Rh", "Rh", "Rh", "Rh", "Rh", "Rh", "Rh", "Rh", "Rh", "Rh", "Rh", "Rh", "Rh", "Rh", "Rh", "Rh", "Rh", "Rh", "Rh", "Rh", "Rh", "Rh", "Rh", "Rh", "Rh", "Rh", "Rh", "Rh", "Rh", "Rh", "Rh", "Rh", "Rh"], "cell": [[11.3991, 0.0, 0.0], [0.0, 11.3991, 0.0], [0.0, 0.0, 11.3991]], "positions": [[0.001142, 0.002503, 0.005775], [0.001142, 1.896366, 1.899638], [1.895004, 0.002503, 1.899638], [1.895004, 1.896366, 0.005775], [0.001142, 0.002503, 3.79923], [0.001142, 1.902373, 5.705325], [1.901011, 0.002503, 5.705325], [1.901093, 1.902455, 3.803826], [0.001142, 0.002503, 7.611421], [0.001142, 1.896366, 9.511013], [1.895004, 0.002503, 9.511013], [1.901093, 1.902455, 7.606825], [0.001142, 3.795958, 0.005775], [0.001142, 5.702053, 1.905645], [1.901093, 3.800554, 1.905727], [1.901011, 5.702053, 0.005775], [0.001142, 3.819829, 3.823101], [0.001142, 5.702053, 5.705325], [1.906272, 3.801304, 5.705325], [1.906272, 5.702053, 3.804576], [0.001142, 3.819829, 7.587549], [0.001142, 5.702053, 9.505006], [1.901093, 3.800554, 9.504923], [1.906272, 5.702053, 7.606074], [0.001142, 7.608149, 0.005775], [0.001142, 9.507741, 1.899638], [1.901093, 7.603553, 1.905727], [1.895004, 9.507741, 0.005775], [0.001142, 7.584277, 3.823101], [0.001142, 9.501734, 5.705325], [1.906272, 7.602802, 5.705325], [1.901093, 9.501651, 3.803826], [0.001142, 7.584277, 7.587549], [0.001142, 9.507741, 9.511013], [1.901093, 7.603553, 9.504923], [1.901093, 9.501651, 7.606825], [3.794596, 0.002503, 0.005775], [3.799192, 1.902455, 1.905727], [5.700692, 0.002503, 1.905645], [5.700692, 1.902373, 0.005775], [3.818467, 0.002503, 3.823101], [3.799943, 1.907634, 5.705325], [5.700692, 0.002503, 5.705325], [5.700692, 1.907634, 3.804576], [3.818467, 0.002503, 7.587549], [3.799192, 1.902455, 9.504923], [5.700692, 0.002503, 9.505006], [5.700692, 1.907634, 7.606074], [3.818467, 3.819829, 0.005775], [3.799943, 5.702053, 1.910906], [5.700692, 3.801304, 1.910906], [5.700692, 5.702053, 0.005775], [3.799356, 3.800717, 3.803989], [3.803211, 5.702053, 5.705325], [5.700692, 3.804573, 5.705325], [5.700692, 5.702053, 3.807845], [3.799356, 3.800717, 7.606661], [3.799943, 5.702053, 9.499745], [5.700692, 3.801304, 9.499745], [5.700692, 5.702053, 7.602806], [3.818467, 7.584277, 0.005775], [3.799192, 9.501651, 1.905727], [5.700692, 7.602802, 1.910906], [5.700692, 9.501734, 0.005775], [3.799356, 7.603389, 3.803989], [3.799943, 9.496473, 5.705325], [5.700692, 7.599534, 5.705325], [5.700692, 9.496473, 3.804576], [3.799356, 7.603389, 7.606661], [3.799192, 9.501651, 9.504923], [5.700692, 7.602802, 9.499745], [5.700692, 9.496473, 7.606074], [7.606787, 0.002503, 0.005775], [7.602191, 1.902455, 1.905727], [9.506379, 0.002503, 1.899638], [9.506379, 1.896366, 0.005775], [7.582916, 0.002503, 3.823101], [7.60144, 1.907634, 5.705325], [9.500372, 0.002503, 5.705325], [9.50029, 1.902455, 3.803826], [7.582916, 0.002503, 7.587549], [7.602191, 1.902455, 9.504923], [9.506379, 0.002503, 9.511013], [9.50029, 1.902455, 7.606825], [7.582916, 3.819829, 0.005775], [7.60144, 5.702053, 1.910906], [9.50029, 3.800554, 1.905727], [9.500372, 5.702053, 0.005775], [7.602027, 3.800717, 3.803989], [7.598172, 5.702053, 5.705325], [9.495111, 3.801304, 5.705325], [9.495111, 5.702053, 3.804576], [7.602027, 3.800717, 7.606661], [7.60144, 5.702053, 9.499745], [9.50029, 3.800554, 9.504923], [9.495111, 5.702053, 7.606074], [7.582916, 7.584277, 0.005775], [7.602191, 9.501651, 1.905727], [9.50029, 7.603553, 1.905727], [9.506379, 9.507741, 0.005775], [7.602027, 7.603389, 3.803989], [7.60144, 9.496473, 5.705325], [9.495111, 7.602802, 5.705325], [9.50029, 9.501651, 3.803826], [7.602027, 7.603389, 7.606661], [7.602191, 9.501651, 9.504923], [9.50029, 7.603553, 9.504923], [9.50029, 9.501651, 7.606825]]}, "relaxed_by_dft_angstrom": {"symbols": ["Ti", "Rh", "Rh", "Rh", "Rh", "Rh", "Rh", "Rh", "Rh", "Rh", "Rh", "Rh", "Rh", "Rh", "Rh", "Rh", "Rh", "Rh", "Rh", "Rh", "Rh", "Rh", "Rh", "Rh", "Rh", "Rh", "Rh", "Rh", "Rh", "Rh", "Rh", "Rh", "Rh", "Rh", "Rh", "Rh", "Rh", "Rh", "Rh", "Rh", "Rh", "Rh", "Rh", "Rh", "Rh", "Rh", "Rh", "Rh", "Rh", "Rh", "Rh", "Rh", "Rh", "Rh", "Rh", "Rh", "Rh", "Rh", "Rh", "Rh", "Rh", "Rh", "Rh", "Rh", "Rh", "Rh", "Rh", "Rh", "Rh", "Rh", "Rh", "Rh", "Rh", "Rh", "Rh", "Rh", "Rh", "Rh", "Rh", "Rh", "Rh", "Rh", "Rh", "Rh", "Rh", "Rh", "Rh", "Rh", "Rh", "Rh", "Rh", "Rh", "Rh", "Rh", "Rh", "Rh", "Rh", "Rh", "Rh", "Rh", "Rh", "Rh", "Rh", "Rh", "Rh", "Rh", "Rh", "Rh"], "cell": [[11.3991, 0.0, 0.0], [0.0, 11.3991, 0.0], [0.0, 0.0, 11.3991]], "positions": [[0.001142, 0.002503, 0.005775], [0.001142, 1.893534, 1.896806], [1.892173, 0.002503, 1.896806], [1.892173, 1.893534, 0.005775], [0.001142, 0.002503, 3.795988], [0.001142, 1.900838, 5.705325], [1.899477, 0.002503, 5.705325], [1.900594, 1.901956, 3.802378], [0.001142, 0.002503, 7.614662], [0.001142, 1.893534, 9.513844], [1.892173, 0.002503, 9.513844], [1.900594, 1.901956, 7.608273], [0.001142, 3.792716, 0.005775], [0.001142, 5.702053, 1.90411], [1.900594, 3.799106, 1.905228], [1.899477, 5.702053, 0.005775], [0.001142, 3.820797, 3.824069], [0.001142, 5.702053, 5.705325], [1.905562, 3.800907, 5.705325], [1.905562, 5.702053, 3.804179], [0.001142, 3.820797, 7.586581], [0.001142, 5.702053, 9.50654], [1.900594, 3.799106, 9.505423], [1.905562, 5.702053, 7.606471], [0.001142, 7.61139, 0.005775], [0.001142, 9.510572, 1.896806], [1.900594, 7.605001, 1.905228], [1.892173, 9.510572, 0.005775], [0.001142, 7.583309, 3.824069], [0.001142, 9.503268, 5.705325], [1.905562, 7.603199, 5.705325], [1.900594, 9.502151, 3.802378], [0.001142, 7.583309, 7.586581], [0.001142, 9.510572, 9.513844], [1.900594, 7.605001, 9.505423], [1.900594, 9.502151, 7.608273], [3.791355, 0.002503, 0.005775], [3.797744, 1.901956, 1.905228], [5.700692, 0.002503, 1.90411], [5.700692, 1.900838, 0.005775], [3.819436, 0.002503, 3.824069], [3.799546, 1.906923, 5.705325], [5.700692, 0.002503, 5.705325], [5.700692, 1.906923, 3.804179], [3.819436, 0.002503, 7.586581], [3.797744, 1.901956, 9.505423], [5.700692, 0.002503, 9.50654], [5.700692, 1.906923, 7.606471], [3.819436, 3.820797, 0.005775], [3.799546, 5.702053, 1.910195], [5.700692, 3.800907, 1.910195], [5.700692, 5.702053, 0.005775], [3.798535, 3.799896, 3.803168], [3.802998, 5.702053, 5.705325], [5.700692, 3.804359, 5.705325], [5.700692, 5.702053, 3.807631], [3.798535, 3.799896, 7.607482], [3.799546, 5.702053, 9.500455], [5.700692, 3.800907, 9.500455], [5.700692, 5.702053, 7.603019], [3.819436, 7.583309, 0.005775], [3.797744, 9.502151, 1.905228], [5.700692, 7.603199, 1.910195], [5.700692, 9.503268, 0.005775], [3.798535, 7.60421, 3.803168], [3.799546, 9.497183, 5.705325], [5.700692, 7.599747, 5.705325], [5.700692, 9.497183, 3.804179], [3.798535, 7.60421, 7.607482], [3.797744, 9.502151, 9.505423], [5.700692, 7.603199, 9.500455], [5.700692, 9.497183, 7.606471], [7.610029, 0.002503, 0.005775], [7.603639, 1.901956, 1.905228], [9.50921, 0.002503, 1.896806], [9.50921, 1.893534, 0.005775], [7.581948, 0.002503, 3.824069], [7.601837, 1.906923, 5.705325], [9.501907, 0.002503, 5.705325], [9.500789, 1.901956, 3.802378], [7.581948, 0.002503, 7.586581], [7.603639, 1.901956, 9.505423], [9.50921, 0.002503, 9.513844], [9.500789, 1.901956, 7.608273], [7.581948, 3.820797, 0.005775], [7.601837, 5.702053, 1.910195], [9.500789, 3.799106, 1.905228], [9.501907, 5.702053, 0.005775], [7.602849, 3.799896, 3.803168], [7.598386, 5.702053, 5.705325], [9.495821, 3.800907, 5.705325], [9.495821, 5.702053, 3.804179], [7.602849, 3.799896, 7.607482], [7.601837, 5.702053, 9.500455], [9.500789, 3.799106, 9.505423], [9.495821, 5.702053, 7.606471], [7.581948, 7.583309, 0.005775], [7.603639, 9.502151, 1.905228], [9.500789, 7.605001, 1.905228], [9.50921, 9.510572, 0.005775], [7.602849, 7.60421, 3.803168], [7.601837, 9.497183, 5.705325], [9.495821, 7.603199, 5.705325], [9.500789, 9.502151, 3.802378], [7.602849, 7.60421, 7.607482], [7.603639, 9.502151, 9.505423], [9.500789, 7.605001, 9.505423], [9.500789, 9.502151, 7.608273]]}}, {"cell": "clean Σ5(210) tilt boundary", "k_mesh": [4, 4, 2], "energy_eV": -564531.9694971903, "stress_GPa": [[2.7026, -0.0021, 0.0071], [-0.0021, 3.1722, 0.1587], [0.0071, 0.1587, -0.5658]], "total_site_moment_bohr_magnetons": 0.0, "start_made_by": "relaxation in the learned potential PET-OMat", "start_angstrom": {"symbols": ["Rh", "Rh", "Rh", "Rh", "Rh", "Rh", "Rh", "Rh", "Rh", "Rh", "Rh", "Rh", "Rh", "Rh", "Rh", "Rh", "Rh", "Rh", "Rh", "Rh", "Rh", "Rh", "Rh", "Rh", "Rh", "Rh", "Rh", "Rh", "Rh", "Rh", "Rh", "Rh", "Rh", "Rh", "Rh", "Rh", "Rh", "Rh", "Rh", "Rh", "Rh", "Rh", "Rh", "Rh", "Rh", "Rh", "Rh", "Rh", "Rh", "Rh", "Rh", "Rh", "Rh", "Rh", "Rh", "Rh", "Rh", "Rh", "Rh", "Rh", "Rh", "Rh", "Rh", "Rh", "Rh", "Rh", "Rh", "Rh", "Rh", "Rh", "Rh", "Rh", "Rh", "Rh", "Rh", "Rh", "Rh", "Rh", "Rh", "Rh", "Rh", "Rh", "Rh", "Rh", "Rh", "Rh", "Rh", "Rh"], "cell": [[7.5994, 0.0, 0.0], [0.0, 8.496387, -0.0], [1.89985, 0.849639, 19.427952]], "positions": [[7.596911, 0.836506, 15.005157], [1.896369, 2.531126, 16.192965], [7.596736, 4.255372, 16.850908], [7.596202, 1.684321, 17.705224], [1.896916, 3.423591, 18.623136], [9.496201, 0.852896, 19.439225], [1.896686, 1.680757, 0.827361], [3.796801, 3.420027, 1.745274], [3.796267, 0.848975, 2.59959], [1.897233, 2.573221, 3.257532], [1.896242, 8.516035, 4.44534], [1.897138, 2.530826, 13.818688], [3.796963, 4.25387, 13.189652], [7.596602, 1.695828, 12.287103], [1.897002, 3.428411, 11.379844], [1.896753, 0.853775, 10.612865], [7.596351, 2.552174, 9.725249], [1.896849, 4.250572, 8.837632], [1.896601, 1.675936, 8.070653], [3.7964, 3.408519, 7.163394], [7.59604, 0.850477, 6.260846], [1.896464, 2.573521, 5.631809], [1.897361, 5.0847, 15.005157], [3.796219, 6.77932, 16.192965], [1.897186, 8.503566, 16.850908], [1.896652, 5.932514, 17.705224], [3.796766, 7.671784, 18.623136], [3.796651, 5.10109, 19.439225], [3.796536, 5.928951, 0.827361], [5.696651, 7.668221, 1.745274], [5.696117, 5.097169, 2.59959], [3.797083, 6.821415, 3.257532], [3.796092, 4.267841, 4.44534], [3.796988, 6.77902, 13.818688], [5.696813, 8.502064, 13.189652], [1.897052, 5.944022, 12.287103], [3.796852, 7.676605, 11.379844], [3.796603, 5.101969, 10.612865], [1.896801, 6.800368, 9.725249], [3.796699, 8.498766, 8.837632], [3.796451, 5.92413, 8.070653], [5.69625, 7.656713, 7.163394], [1.89649, 5.098671, 6.260846], [3.796314, 6.821715, 5.631809], [3.797211, 0.836506, 15.005157], [5.696069, 2.531126, 16.192965], [3.797036, 4.255372, 16.850908], [3.796502, 1.684321, 17.705224], [5.696616, 3.423591, 18.623136], [5.696501, 0.852896, 19.439225], [5.696386, 1.680757, 0.827361], [7.596501, 3.420027, 1.745274], [7.595967, 0.848975, 2.59959], [5.696933, 2.573221, 3.257532], [5.695942, 8.516035, 4.44534], [5.696838, 2.530826, 13.818688], [7.596663, 4.25387, 13.189652], [3.796902, 1.695828, 12.287103], [5.696702, 3.428411, 11.379844], [5.696453, 0.853775, 10.612865], [3.796651, 2.552174, 9.725249], [5.696549, 4.250572, 8.837632], [5.696301, 1.675936, 8.070653], [7.5961, 3.408519, 7.163394], [3.79634, 0.850477, 6.260846], [5.696164, 2.573521, 5.631809], [5.697061, 5.0847, 15.005157], [7.595919, 6.77932, 16.192965], [5.696886, 8.503566, 16.850908], [5.696352, 5.932514, 17.705224], [7.596466, 7.671784, 18.623136], [7.596351, 5.10109, 19.439225], [7.596236, 5.928951, 0.827361], [1.896951, 7.668221, 1.745274], [1.896417, 5.097169, 2.59959], [7.596783, 6.821415, 3.257532], [7.595792, 4.267841, 4.44534], [7.596688, 6.77902, 13.818688], [1.897113, 8.502064, 13.189652], [5.696752, 5.944022, 12.287103], [7.596552, 7.676605, 11.379844], [7.596303, 5.101969, 10.612865], [5.696501, 6.800368, 9.725249], [7.596399, 8.498766, 8.837632], [7.596151, 5.92413, 8.070653], [1.89655, 7.656713, 7.163394], [5.69619, 5.098671, 6.260846], [7.596014, 6.821715, 5.631809]]}, "relaxed_by_dft_angstrom": {"symbols": ["Rh", "Rh", "Rh", "Rh", "Rh", "Rh", "Rh", "Rh", "Rh", "Rh", "Rh", "Rh", "Rh", "Rh", "Rh", "Rh", "Rh", "Rh", "Rh", "Rh", "Rh", "Rh", "Rh", "Rh", "Rh", "Rh", "Rh", "Rh", "Rh", "Rh", "Rh", "Rh", "Rh", "Rh", "Rh", "Rh", "Rh", "Rh", "Rh", "Rh", "Rh", "Rh", "Rh", "Rh", "Rh", "Rh", "Rh", "Rh", "Rh", "Rh", "Rh", "Rh", "Rh", "Rh", "Rh", "Rh", "Rh", "Rh", "Rh", "Rh", "Rh", "Rh", "Rh", "Rh", "Rh", "Rh", "Rh", "Rh", "Rh", "Rh", "Rh", "Rh", "Rh", "Rh", "Rh", "Rh", "Rh", "Rh", "Rh", "Rh", "Rh", "Rh", "Rh", "Rh", "Rh", "Rh", "Rh", "Rh"], "cell": [[7.5994, 0.0, 0.0], [0.0, 8.496387, 0.0], [1.89985, 0.849639, 19.427952]], "positions": [[7.595962, 0.841296, 15.005958], [1.896758, 2.525566, 16.189626], [7.596158, 4.248913, 16.848943], [7.596286, 1.689015, 17.716174], [1.896842, 3.413995, 18.619415], [9.496201, 0.852897, 19.439225], [1.896761, 1.690352, 0.831082], [3.796716, 3.415333, 1.734323], [3.796845, 0.855435, 2.601555], [1.896845, 2.578782, 3.260871], [1.89719, 8.511245, 4.444539], [1.896626, 2.529513, 13.820144], [3.796508, 4.249525, 13.188499], [7.596105, 1.703137, 12.272318], [1.896562, 3.425291, 11.381947], [1.896592, 0.853884, 10.609467], [7.596351, 2.552174, 9.725249], [1.89701, 4.250464, 8.84103], [1.89704, 1.679057, 8.068551], [3.796898, 3.40121, 7.178179], [7.596494, 0.854823, 6.261998], [1.896976, 2.574835, 5.630353], [1.896412, 5.08949, 15.005958], [3.796608, 6.773759, 16.189626], [1.896608, 8.497106, 16.848943], [1.896736, 5.937208, 17.716174], [3.796692, 7.662189, 18.619415], [3.796651, 5.10109, 19.439225], [3.796611, 5.938546, 0.831082], [5.696566, 7.663527, 1.734323], [5.696695, 5.103628, 2.601555], [3.796695, 6.826975, 3.260871], [3.79704, 4.263051, 4.444539], [3.796476, 6.777706, 13.820144], [5.696358, 8.497718, 13.188499], [1.896555, 5.951331, 12.272318], [3.796412, 7.673484, 11.381947], [3.796442, 5.102077, 10.609467], [1.896801, 6.800367, 9.725249], [3.79686, 8.498657, 8.84103], [3.79689, 5.92725, 8.068551], [5.696748, 7.649404, 7.178179], [1.896944, 5.103017, 6.261998], [3.796826, 6.823028, 5.630353], [3.796262, 0.841296, 15.005958], [5.696458, 2.525566, 16.189626], [3.796458, 4.248913, 16.848943], [3.796586, 1.689015, 17.716174], [5.696542, 3.413995, 18.619415], [5.696501, 0.852897, 19.439225], [5.696461, 1.690352, 0.831082], [7.596416, 3.415333, 1.734323], [7.596545, 0.855435, 2.601555], [5.696545, 2.578782, 3.260871], [5.69689, 8.511245, 4.444539], [5.696326, 2.529513, 13.820144], [7.596208, 4.249525, 13.188499], [3.796405, 1.703137, 12.272318], [5.696262, 3.425291, 11.381947], [5.696292, 0.853884, 10.609467], [3.796651, 2.552174, 9.725249], [5.69671, 4.250464, 8.84103], [5.69674, 1.679057, 8.068551], [7.596598, 3.40121, 7.178179], [3.796794, 0.854823, 6.261998], [5.696676, 2.574835, 5.630353], [5.696112, 5.08949, 15.005958], [7.596308, 6.773759, 16.189626], [5.696308, 8.497106, 16.848943], [5.696436, 5.937208, 17.716174], [7.596392, 7.662189, 18.619415], [7.596351, 5.10109, 19.439225], [7.596311, 5.938546, 0.831082], [1.896866, 7.663527, 1.734323], [1.896995, 5.103628, 2.601555], [7.596395, 6.826975, 3.260871], [7.59674, 4.263051, 4.444539], [7.596176, 6.777706, 13.820144], [1.896658, 8.497718, 13.188499], [5.696255, 5.951331, 12.272318], [7.596112, 7.673484, 11.381947], [7.596142, 5.102077, 10.609467], [5.696501, 6.800367, 9.725249], [7.59656, 8.498657, 8.84103], [7.59659, 5.92725, 8.068551], [1.897048, 7.649404, 7.178179], [5.696644, 5.103017, 6.261998], [7.596526, 6.823028, 5.630353]]}}, {"cell": "Σ5(210) tilt boundary with one Ti", "site": "in place of one Rh, 0.1 Å from site 4, 12 neighbours at 2.55–2.79 Å and the next at 3.65", "energy_from_the_grain_eV": -0.148, "k_mesh": [4, 4, 2], "energy_eV": -560623.8569881018, "stress_GPa": [[2.4825, -0.0009, 0.0021], [-0.0009, 2.7662, 0.047], [0.0021, 0.047, -0.6334]], "total_site_moment_bohr_magnetons": 0.0, "start_made_by": "relaxation in the learned potential PET-OMat", "start_angstrom": {"symbols": ["Rh", "Rh", "Rh", "Rh", "Rh", "Rh", "Rh", "Rh", "Rh", "Rh", "Rh", "Rh", "Rh", "Rh", "Rh", "Rh", "Rh", "Rh", "Rh", "Rh", "Rh", "Rh", "Rh", "Rh", "Rh", "Rh", "Rh", "Rh", "Rh", "Rh", "Rh", "Rh", "Rh", "Rh", "Rh", "Rh", "Rh", "Rh", "Rh", "Rh", "Rh", "Rh", "Rh", "Rh", "Rh", "Rh", "Rh", "Rh", "Rh", "Rh", "Rh", "Rh", "Rh", "Rh", "Rh", "Rh", "Rh", "Rh", "Rh", "Rh", "Rh", "Rh", "Rh", "Rh", "Rh", "Rh", "Rh", "Rh", "Rh", "Rh", "Rh", "Rh", "Rh", "Ti", "Rh", "Rh", "Rh", "Rh", "Rh", "Rh", "Rh", "Rh", "Rh", "Rh", "Rh", "Rh", "Rh", "Rh"], "cell": [[7.5994, 0.0, 0.0], [0.0, 8.496387, 0.0], [1.89985, 0.849639, 19.427952]], "positions": [[7.595501, 0.846699, 15.006239], [1.898454, 2.524806, 16.198154], [7.597752, 4.252867, 16.838648], [7.597646, 1.701443, 17.711373], [1.902484, 3.421391, 18.626946], [9.496496, 0.853205, 19.43943], [1.897644, 1.664622, 0.843922], [3.784072, 3.412173, 1.738034], [3.802786, 0.839784, 2.600718], [1.897725, 2.527406, 3.2745], [1.896965, 8.532536, 4.458743], [1.895448, 2.532221, 13.826011], [3.795659, 4.248683, 13.19231], [7.595805, 1.704306, 12.278615], [1.894645, 3.426683, 11.387112], [1.896335, 0.856676, 10.614759], [7.595016, 2.555125, 9.732176], [1.895825, 4.254892, 8.845997], [1.895742, 1.683902, 8.073265], [3.799737, 3.407301, 7.186113], [7.596175, 0.862393, 6.272528], [1.895881, 2.597491, 5.642209], [1.893816, 5.088126, 15.006106], [3.798294, 6.793418, 16.180967], [1.896638, 8.498122, 16.848057], [1.897617, 5.945108, 17.71544], [3.79792, 7.666018, 18.64249], [3.798306, 5.130993, 19.436253], [3.787922, 5.946925, 0.837176], [5.69743, 7.665605, 1.742053], [5.698289, 5.104962, 2.566008], [3.810768, 6.82152, 3.266211], [3.799589, 4.259626, 4.445001], [3.794833, 6.76846, 13.821945], [5.694497, 8.498869, 13.196576], [1.894206, 5.952146, 12.275659], [3.794899, 7.674915, 11.393355], [3.794908, 5.104517, 10.614682], [1.895875, 6.803081, 9.733008], [3.796535, 8.503249, 8.848386], [3.797714, 5.931285, 8.076811], [5.69606, 7.655621, 7.181811], [1.896103, 5.111485, 6.263523], [3.788485, 6.833623, 5.642163], [3.795973, 0.848305, 15.016435], [5.697515, 2.525332, 16.198263], [3.79794, 4.259757, 16.853394], [3.797973, 1.686494, 17.731376], [5.69377, 3.421437, 18.627453], [5.699222, 0.85322, 19.439559], [5.697553, 1.694084, 0.847239], [7.611968, 3.411958, 1.73712], [7.59305, 0.839675, 2.601356], [5.69798, 2.632118, 3.268698], [5.696593, 8.524681, 4.459381], [5.695155, 2.531641, 13.826134], [7.594958, 4.251324, 13.193922], [3.795116, 1.70492, 12.279011], [5.695457, 3.427452, 11.38768], [5.694269, 0.855761, 10.620615], [3.795198, 2.555142, 9.732365], [5.695534, 4.255488, 8.847177], [5.695393, 1.68548, 8.083006], [7.592188, 3.407303, 7.185735], [3.795355, 0.862358, 6.271902], [5.695239, 2.56365, 5.637499], [5.697651, 5.087697, 15.006593], [7.597789, 6.777549, 16.191312], [5.699351, 8.498256, 16.847993], [5.69874, 5.945051, 17.715202], [7.597876, 7.660608, 18.621877], [7.597789, 5.078384, 19.424232], [7.607366, 5.947256, 0.837461], [1.89705, 7.669092, 1.804279], [1.897719, 5.096168, 2.610515], [7.583554, 6.821466, 3.266176], [7.59358, 4.259633, 4.444405], [7.59535, 6.77955, 13.822946], [1.896544, 8.499309, 13.196376], [5.696938, 5.952151, 12.276316], [7.595148, 7.676437, 11.38708], [7.595162, 5.104568, 10.614173], [5.694728, 6.804572, 9.73218], [7.594688, 8.503133, 8.848932], [7.593216, 5.931041, 8.076343], [1.896404, 7.65115, 7.192299], [5.696064, 5.108711, 6.261354], [7.602825, 6.833784, 5.642164]]}, "relaxed_by_dft_angstrom": {"symbols": ["Rh", "Rh", "Rh", "Rh", "Rh", "Rh", "Rh", "Rh", "Rh", "Rh", "Rh", "Rh", "Rh", "Rh", "Rh", "Rh", "Rh", "Rh", "Rh", "Rh", "Rh", "Rh", "Rh", "Rh", "Rh", "Rh", "Rh", "Rh", "Rh", "Rh", "Rh", "Rh", "Rh", "Rh", "Rh", "Rh", "Rh", "Rh", "Rh", "Rh", "Rh", "Rh", "Rh", "Rh", "Rh", "Rh", "Rh", "Rh", "Rh", "Rh", "Rh", "Rh", "Rh", "Rh", "Rh", "Rh", "Rh", "Rh", "Rh", "Rh", "Rh", "Rh", "Rh", "Rh", "Rh", "Rh", "Rh", "Rh", "Rh", "Rh", "Rh", "Rh", "Rh", "Ti", "Rh", "Rh", "Rh", "Rh", "Rh", "Rh", "Rh", "Rh", "Rh", "Rh", "Rh", "Rh", "Rh", "Rh"], "cell": [[7.5994, 0.0, 0.0], [0.0, 8.496387, 0.0], [1.89985, 0.849639, 19.427952]], "positions": [[7.596275, 0.84733, 15.00159], [1.899479, 2.529496, 16.200949], [7.596558, 4.254542, 16.83312], [7.596745, 1.703082, 17.707856], [1.906843, 3.426305, 18.628891], [9.49634, 0.856346, 19.445939], [1.897355, 1.66572, 0.84438], [3.780816, 3.419266, 1.741537], [3.806713, 0.840211, 2.597751], [1.897405, 2.527313, 3.274219], [1.896893, 8.524278, 4.474813], [1.895304, 2.527628, 13.827436], [3.795411, 4.244484, 13.193202], [7.596418, 1.701268, 12.279244], [1.895937, 3.423517, 11.387407], [1.896587, 0.852789, 10.61521], [7.596358, 2.552897, 9.730554], [1.89635, 4.250902, 8.845557], [1.896605, 1.678995, 8.073793], [3.798346, 3.406662, 7.179769], [7.593924, 0.858916, 6.27175], [1.896404, 2.59055, 5.640306], [1.89172, 5.08537, 15.006549], [3.796947, 6.800864, 16.17885], [1.895444, 8.500256, 16.854398], [1.896993, 5.949633, 17.714346], [3.797377, 7.674857, 18.652237], [3.797263, 5.135477, 19.438009], [3.784539, 5.950852, 0.836152], [5.697205, 7.672661, 1.736194], [5.697114, 5.110811, 2.562186], [3.812214, 6.829851, 3.264123], [3.802533, 4.25999, 4.441828], [3.795312, 6.762658, 13.821609], [5.693208, 8.496103, 13.195891], [1.894131, 5.948363, 12.278008], [3.796317, 7.672226, 11.393557], [3.795945, 5.101614, 10.616864], [1.896813, 6.802137, 9.730907], [3.797402, 8.499026, 8.846692], [3.79939, 5.925865, 8.078832], [5.696138, 7.6543, 7.172747], [1.896434, 5.109214, 6.265629], [3.783311, 6.825823, 5.642568], [3.795964, 0.851869, 15.020356], [5.69533, 2.52969, 16.200537], [3.797271, 4.263824, 16.856734], [3.797388, 1.686867, 17.733783], [5.687618, 3.426527, 18.628832], [5.697469, 0.856209, 19.446198], [5.696997, 1.701862, 0.843762], [7.613347, 3.419037, 1.741503], [7.587417, 0.839658, 2.597171], [5.697116, 2.640237, 3.267192], [5.697147, 8.525244, 4.442648], [5.695745, 2.52708, 13.827563], [7.596087, 4.249297, 13.192659], [3.794821, 1.70185, 12.280962], [5.695839, 3.423316, 11.388507], [5.695108, 0.853258, 10.620599], [3.795513, 2.553543, 9.730648], [5.69599, 4.251254, 8.845551], [5.69593, 1.680214, 8.080663], [7.593933, 3.406889, 7.179101], [3.798748, 0.858468, 6.271422], [5.69617, 2.563266, 5.637312], [5.700845, 5.08607, 15.004987], [7.597455, 6.785297, 16.19397], [5.698753, 8.500148, 16.854251], [5.697192, 5.950017, 17.714129], [7.596847, 7.660196, 18.626074], [7.5968, 5.074792, 19.421646], [7.609586, 5.951039, 0.836134], [1.897473, 7.676024, 1.815667], [1.897182, 5.101897, 2.609649], [7.582145, 6.828949, 3.264175], [7.591104, 4.25979, 4.442212], [7.595758, 6.776347, 13.824321], [1.898804, 8.495709, 13.197064], [5.697651, 5.948051, 12.27951], [7.595392, 7.673684, 11.387762], [7.595516, 5.101585, 10.614085], [5.695331, 6.803729, 9.730701], [7.594723, 8.499218, 8.847538], [7.592935, 5.92513, 8.07834], [1.896644, 7.655538, 7.182283], [5.696459, 5.107005, 6.262836], [7.609078, 6.827306, 5.64252]]}}, {"cell": "Σ5(210) tilt boundary with one Ti", "site": "in place of one Rh, 0.1 Å from site 4, 12 neighbours at 2.56–2.82 Å and the next at 3.67", "energy_from_the_grain_eV": -0.098, "k_mesh": [4, 4, 2], "energy_eV": -560623.8065854172, "stress_GPa": [[2.5315, -0.0023, 0.0024], [-0.0023, 2.7331, 0.1644], [0.0024, 0.1644, -0.649]], "total_site_moment_bohr_magnetons": 0.0, "start_made_by": "relaxation in the learned potential PET-OMat", "start_angstrom": {"symbols": ["Rh", "Rh", "Rh", "Rh", "Rh", "Rh", "Rh", "Rh", "Rh", "Rh", "Rh", "Rh", "Rh", "Rh", "Rh", "Rh", "Rh", "Rh", "Rh", "Rh", "Rh", "Rh", "Rh", "Rh", "Rh", "Rh", "Rh", "Rh", "Rh", "Rh", "Rh", "Rh", "Rh", "Rh", "Rh", "Ti", "Rh", "Rh", "Rh", "Rh", "Rh", "Rh", "Rh", "Rh", "Rh", "Rh", "Rh", "Rh", "Rh", "Rh", "Rh", "Rh", "Rh", "Rh", "Rh", "Rh", "Rh", "Rh", "Rh", "Rh", "Rh", "Rh", "Rh", "Rh", "Rh", "Rh", "Rh", "Rh", "Rh", "Rh", "Rh", "Rh", "Rh", "Rh", "Rh", "Rh", "Rh", "Rh", "Rh", "Rh", "Rh", "Rh", "Rh", "Rh", "Rh", "Rh", "Rh", "Rh"], "cell": [[7.5994, 0.0, 0.0], [0.0, 8.496387, 0.0], [1.89985, 0.849639, 19.427952]], "positions": [[7.592158, 0.8488, 15.00511], [1.898714, 2.502779, 16.201825], [7.598929, 4.242496, 16.85752], [7.59411, 1.681968, 17.723306], [1.898461, 3.408212, 18.624483], [9.498342, 0.848064, 19.443177], [1.898331, 1.6854, 0.837976], [3.798166, 3.413023, 1.745819], [3.797723, 0.852804, 2.607963], [1.897398, 2.57376, 3.268039], [1.896726, 8.515743, 4.46185], [1.895384, 2.584847, 13.834257], [3.801183, 4.271665, 13.191366], [7.608527, 1.711402, 12.275976], [1.89495, 3.453397, 11.394312], [1.894852, 0.834441, 10.607449], [7.595512, 2.555348, 9.735657], [1.895486, 4.263004, 8.85592], [1.895554, 1.686807, 8.075563], [3.798256, 3.412842, 7.190217], [7.590777, 0.865197, 6.26414], [1.895299, 2.589723, 5.639921], [1.895818, 5.06924, 15.021215], [3.79129, 6.762744, 16.200714], [1.898477, 8.48991, 16.850167], [1.898577, 5.933655, 17.729164], [3.800586, 7.658265, 18.626987], [3.799435, 5.096093, 19.446156], [3.798237, 5.93282, 0.836126], [5.698705, 7.66005, 1.738266], [5.699077, 5.100908, 2.606904], [3.79953, 6.821836, 3.262933], [3.793444, 4.26602, 4.452711], [3.806532, 6.791106, 13.824992], [5.695183, 8.503658, 13.159626], [1.893879, 5.946081, 12.33212], [3.786711, 7.67487, 11.387535], [3.791829, 5.11455, 10.616255], [1.895045, 6.807986, 9.739546], [3.794035, 8.503562, 8.840787], [3.794496, 5.939615, 8.071052], [5.695757, 7.652696, 7.186305], [1.895958, 5.114224, 6.275288], [3.80034, 6.831502, 5.630064], [3.799173, 0.848492, 15.005139], [5.698296, 2.536818, 16.195668], [3.797408, 4.242398, 16.857649], [3.802537, 1.682183, 17.723604], [5.698292, 3.407299, 18.633478], [5.69822, 0.847733, 19.444465], [5.698225, 1.685021, 0.837208], [7.598743, 3.410929, 1.738774], [7.599227, 0.853, 2.607336], [5.699742, 2.57353, 3.265186], [5.696271, 8.514885, 4.448032], [5.694794, 2.488339, 13.825962], [7.588692, 4.271775, 13.191408], [3.781891, 1.711337, 12.275834], [5.694443, 3.436087, 11.396987], [5.694688, 0.89041, 10.600095], [3.794019, 2.555178, 9.735837], [5.695141, 4.249038, 8.830081], [5.695226, 1.683287, 8.063534], [7.593131, 3.412879, 7.190252], [3.800167, 0.865402, 6.264189], [5.695248, 2.588548, 5.632753], [5.6957, 5.080031, 15.023004], [7.605626, 6.762809, 16.200182], [5.697983, 8.492801, 16.846555], [5.698505, 5.930426, 17.719149], [7.595937, 7.658234, 18.626258], [7.597532, 5.095991, 19.446391], [7.598015, 5.934043, 0.837209], [1.898423, 7.660175, 1.740603], [1.898114, 5.101278, 2.606947], [7.59714, 6.822741, 3.263007], [7.599438, 4.265918, 4.453049], [7.581548, 6.790935, 13.824693], [1.89466, 8.510821, 13.196454], [5.694568, 5.957367, 12.27736], [7.602267, 7.67483, 11.387548], [7.597454, 5.114432, 10.616475], [5.69503, 6.810535, 9.730181], [7.596669, 8.503529, 8.840853], [7.595902, 5.93955, 8.071093], [1.896044, 7.670091, 7.150966], [5.695382, 5.112175, 6.258489], [7.590139, 6.831047, 5.630319]]}, "relaxed_by_dft_angstrom": {"symbols": ["Rh", "Rh", "Rh", "Rh", "Rh", "Rh", "Rh", "Rh", "Rh", "Rh", "Rh", "Rh", "Rh", "Rh", "Rh", "Rh", "Rh", "Rh", "Rh", "Rh", "Rh", "Rh", "Rh", "Rh", "Rh", "Rh", "Rh", "Rh", "Rh", "Rh", "Rh", "Rh", "Rh", "Rh", "Rh", "Ti", "Rh", "Rh", "Rh", "Rh", "Rh", "Rh", "Rh", "Rh", "Rh", "Rh", "Rh", "Rh", "Rh", "Rh", "Rh", "Rh", "Rh", "Rh", "Rh", "Rh", "Rh", "Rh", "Rh", "Rh", "Rh", "Rh", "Rh", "Rh", "Rh", "Rh", "Rh", "Rh", "Rh", "Rh", "Rh", "Rh", "Rh", "Rh", "Rh", "Rh", "Rh", "Rh", "Rh", "Rh", "Rh", "Rh", "Rh", "Rh", "Rh", "Rh", "Rh", "Rh"], "cell": [[7.5994, 0.0, 0.0], [0.0, 8.496387, 0.0], [1.89985, 0.849639, 19.427952]], "positions": [[7.590916, 0.848334, 15.002715], [1.897818, 2.505147, 16.200712], [7.596687, 4.242018, 16.857733], [7.594272, 1.6802, 17.71807], [1.897391, 3.409981, 18.624806], [9.497743, 0.847914, 19.443409], [1.897389, 1.68436, 0.83577], [3.797336, 3.412163, 1.745853], [3.796202, 0.850426, 2.608491], [1.896499, 2.568936, 3.268468], [1.896903, 8.518823, 4.464116], [1.895294, 2.587017, 13.835209], [3.803185, 4.273165, 13.187419], [7.611235, 1.708825, 12.280358], [1.895711, 3.453166, 11.395458], [1.895809, 0.830987, 10.60734], [7.599401, 2.556101, 9.736243], [1.896158, 4.267141, 8.860205], [1.896232, 1.6851, 8.076142], [3.797819, 3.415499, 7.188737], [7.590582, 0.866013, 6.262996], [1.895977, 2.594598, 5.640954], [1.896907, 5.076881, 15.035028], [3.786501, 6.7661, 16.20184], [1.897413, 8.489108, 16.852371], [1.897454, 5.927433, 17.719564], [3.800296, 7.659972, 18.627386], [3.798755, 5.095641, 19.445051], [3.797437, 5.930801, 0.834849], [5.697218, 7.66082, 1.739472], [5.69799, 5.098826, 2.607681], [3.798746, 6.81836, 3.263518], [3.7906, 4.268431, 4.452349], [3.808441, 6.787703, 13.823796], [5.695262, 8.501548, 13.152383], [1.895772, 5.939501, 12.350036], [3.786111, 7.67557, 11.385828], [3.789219, 5.11712, 10.622079], [1.89587, 6.799483, 9.748344], [3.791728, 8.50451, 8.840509], [3.797532, 5.939222, 8.074692], [5.695984, 7.655994, 7.186814], [1.89665, 5.114943, 6.27567], [3.800945, 6.83511, 5.63127], [3.801746, 0.847798, 15.003258], [5.697698, 2.53332, 16.196636], [3.797766, 4.242069, 16.857223], [3.800347, 1.680657, 17.717978], [5.697688, 3.409849, 18.630748], [5.696801, 0.847043, 19.443531], [5.69757, 1.68384, 0.835542], [7.597528, 3.412132, 1.740221], [7.598503, 0.850047, 2.605435], [5.698742, 2.570828, 3.266854], [5.696868, 8.515708, 4.442741], [5.695464, 2.484579, 13.826235], [7.58818, 4.273664, 13.18746], [3.779636, 1.708613, 12.280591], [5.695753, 3.432693, 11.39666], [5.695361, 0.895123, 10.60162], [3.791853, 2.555937, 9.736814], [5.695808, 4.248674, 8.83027], [5.695807, 1.68533, 8.064749], [7.594034, 3.415721, 7.188605], [3.801428, 0.866651, 6.263287], [5.696119, 2.594161, 5.632481], [5.695885, 5.080005, 15.009918], [7.608973, 6.765585, 16.201548], [5.697388, 8.490195, 16.846135], [5.697457, 5.929339, 17.710766], [7.594579, 7.660657, 18.627809], [7.596028, 5.095297, 19.446309], [7.597204, 5.932046, 0.834913], [1.897941, 7.659562, 1.740042], [1.897129, 5.098737, 2.606553], [7.596518, 6.820503, 3.263376], [7.602837, 4.26868, 4.454309], [7.581704, 6.788605, 13.824088], [1.896144, 8.50755, 13.192381], [5.69553, 5.953495, 12.275786], [7.605072, 7.67574, 11.386142], [7.601651, 5.117285, 10.622006], [5.69561, 6.817889, 9.730564], [7.599851, 8.50443, 8.840561], [7.594361, 5.939285, 8.074597], [1.895866, 7.669335, 7.149614], [5.695337, 5.116304, 6.257713], [7.590275, 6.833492, 5.631214]]}}, {"cell": "Σ5(210) tilt boundary with one Ti", "site": "in place of one Rh, 0.1 Å from site 3, 11 neighbours at 2.56–2.84 Å and the next at 3.49", "energy_from_the_grain_eV": -0.082, "k_mesh": [4, 4, 2], "energy_eV": -560623.7912380464, "stress_GPa": [[2.3812, -0.0044, 0.0036], [-0.0044, 2.8732, 0.0131], [0.0036, 0.0131, -0.5487]], "total_site_moment_bohr_magnetons": 0.0, "start_made_by": "relaxation in the learned potential PET-OMat", "start_angstrom": {"symbols": ["Rh", "Rh", "Rh", "Rh", "Rh", "Rh", "Rh", "Rh", "Rh", "Rh", "Rh", "Rh", "Rh", "Rh", "Rh", "Rh", "Rh", "Rh", "Rh", "Rh", "Rh", "Rh", "Rh", "Rh", "Rh", "Rh", "Rh", "Rh", "Rh", "Rh", "Rh", "Rh", "Rh", "Rh", "Rh", "Rh", "Rh", "Rh", "Rh", "Rh", "Rh", "Rh", "Rh", "Rh", "Rh", "Rh", "Rh", "Rh", "Rh", "Rh", "Rh", "Rh", "Rh", "Rh", "Rh", "Rh", "Ti", "Rh", "Rh", "Rh", "Rh", "Rh", "Rh", "Rh", "Rh", "Rh", "Rh", "Rh", "Rh", "Rh", "Rh", "Rh", "Rh", "Rh", "Rh", "Rh", "Rh", "Rh", "Rh", "Rh", "Rh", "Rh", "Rh", "Rh", "Rh", "Rh", "Rh", "Rh"], "cell": [[7.5994, 0.0, 0.0], [0.0, 8.496387, 0.0], [1.89985, 0.849639, 19.427952]], "positions": [[7.594829, 0.928031, 15.021198], [1.896592, 2.58448, 16.19429], [7.596947, 4.304787, 16.815102], [7.597916, 1.741668, 17.725721], [1.894763, 3.468845, 18.626543], [9.497283, 0.906473, 19.44605], [1.898308, 1.742628, 0.837173], [3.798544, 3.464524, 1.739935], [3.797687, 0.902706, 2.608627], [1.897991, 2.634326, 3.262789], [1.896688, 8.518368, 4.441762], [1.92304, 2.489017, 13.818284], [3.795059, 4.214116, 13.178136], [7.59523, 1.674017, 12.284125], [1.887816, 3.386395, 11.390466], [1.89027, 0.80421, 10.620133], [7.594965, 2.511296, 9.735721], [1.892443, 4.214046, 8.848997], [1.897848, 1.643054, 8.079843], [3.796132, 3.369608, 7.176503], [7.595518, 0.825321, 6.275525], [1.893896, 2.533213, 5.631826], [1.929485, 5.079215, 14.975955], [3.79768, 6.848339, 16.198726], [1.895151, 8.548787, 16.86042], [1.894071, 5.988909, 17.7166], [3.798186, 7.714871, 18.635349], [3.798162, 5.155004, 19.441145], [3.79791, 5.989217, 0.838039], [5.698525, 7.712445, 1.740443], [5.698715, 5.15014, 2.607183], [3.799108, 6.88048, 3.261859], [3.79688, 4.270634, 4.438113], [3.795523, 6.732819, 13.820591], [5.699939, 8.464208, 13.20466], [1.882532, 5.892775, 12.283268], [3.794693, 7.651178, 11.386275], [3.795483, 5.060704, 10.611369], [1.892455, 6.754197, 9.73126], [3.79587, 8.455691, 8.843241], [3.795745, 5.888208, 8.078183], [5.69401, 7.616232, 7.179679], [1.898861, 5.071954, 6.264069], [3.795297, 6.78253, 5.630287], [3.795078, 0.814589, 15.034108], [5.699297, 2.584166, 16.194213], [3.797895, 4.299619, 16.871534], [3.797926, 1.738258, 17.720489], [5.701421, 3.468931, 18.62633], [5.698429, 0.906666, 19.446219], [5.697653, 1.743551, 0.837684], [7.597701, 3.464921, 1.739882], [7.598582, 0.90293, 2.607687], [5.698111, 2.633868, 3.263331], [5.696967, 8.51798, 4.439812], [5.667559, 2.488822, 13.818163], [7.59438, 4.214218, 13.352249], [3.795675, 1.664296, 12.254163], [5.702182, 3.385926, 11.390501], [5.700224, 0.804029, 10.619788], [3.795156, 2.505813, 9.710835], [5.699116, 4.214247, 8.848784], [5.693542, 1.643077, 8.079781], [7.59585, 3.368147, 7.18587], [3.795722, 0.824843, 6.265934], [5.697265, 2.533074, 5.632045], [5.661569, 5.078243, 14.973474], [7.597625, 6.848414, 16.176406], [5.700132, 8.548679, 16.861051], [5.701711, 5.989242, 17.717171], [7.597602, 7.713743, 18.625555], [7.597797, 5.155219, 19.43854], [7.597626, 5.988194, 0.83718], [1.898021, 7.714052, 1.745065], [1.897914, 5.1507, 2.608576], [7.596711, 6.883254, 3.26412], [7.596475, 4.26864, 4.441497], [7.595148, 6.727188, 13.821275], [1.891573, 8.46476, 13.204681], [5.709038, 5.89223, 12.283391], [7.594473, 7.607548, 11.395771], [7.594907, 5.049389, 10.636515], [5.698276, 6.754087, 9.731336], [7.5953, 8.454751, 8.849438], [7.59534, 5.897919, 8.055362], [1.898339, 7.615997, 7.180346], [5.692631, 5.072006, 6.263765], [7.595454, 6.781531, 5.631647]]}, "relaxed_by_dft_angstrom": {"symbols": ["Rh", "Rh", "Rh", "Rh", "Rh", "Rh", "Rh", "Rh", "Rh", "Rh", "Rh", "Rh", "Rh", "Rh", "Rh", "Rh", "Rh", "Rh", "Rh", "Rh", "Rh", "Rh", "Rh", "Rh", "Rh", "Rh", "Rh", "Rh", "Rh", "Rh", "Rh", "Rh", "Rh", "Rh", "Rh", "Rh", "Rh", "Rh", "Rh", "Rh", "Rh", "Rh", "Rh", "Rh", "Rh", "Rh", "Rh", "Rh", "Rh", "Rh", "Rh", "Rh", "Rh", "Rh", "Rh", "Rh", "Ti", "Rh", "Rh", "Rh", "Rh", "Rh", "Rh", "Rh", "Rh", "Rh", "Rh", "Rh", "Rh", "Rh", "Rh", "Rh", "Rh", "Rh", "Rh", "Rh", "Rh", "Rh", "Rh", "Rh", "Rh", "Rh", "Rh", "Rh", "Rh", "Rh", "Rh", "Rh"], "cell": [[7.5994, 0.0, 0.0], [0.0, 8.496387, 0.0], [1.89985, 0.849639, 19.427952]], "positions": [[7.59639, 0.935795, 15.008918], [1.896441, 2.585956, 16.197419], [7.596562, 4.313289, 16.824053], [7.596752, 1.747339, 17.724865], [1.896476, 3.476744, 18.62684], [9.495576, 0.910849, 19.445979], [1.897616, 1.746212, 0.837327], [3.797043, 3.471386, 1.740767], [3.796451, 0.90788, 2.608226], [1.896397, 2.642029, 3.262969], [1.897743, 8.519982, 4.441447], [1.921194, 2.485667, 13.818048], [3.795958, 4.211236, 13.172077], [7.595533, 1.669224, 12.286381], [1.887415, 3.381105, 11.389333], [1.890069, 0.799149, 10.622794], [7.595644, 2.506814, 9.739277], [1.892606, 4.206956, 8.85109], [1.897248, 1.636485, 8.081843], [3.796132, 3.367955, 7.173579], [7.595711, 0.819617, 6.274242], [1.894577, 2.526891, 5.63051], [1.927779, 5.071323, 14.971527], [3.797576, 6.862522, 16.19604], [1.889167, 8.553188, 16.857942], [1.89529, 5.99454, 17.713612], [3.797826, 7.721097, 18.634481], [3.79808, 5.159765, 19.438475], [3.796576, 5.995507, 0.8387], [5.697921, 7.720523, 1.744631], [5.698006, 5.155328, 2.60569], [3.797687, 6.886116, 3.262296], [3.797113, 4.274315, 4.436076], [3.795626, 6.724401, 13.822312], [5.695326, 8.46015, 13.205206], [1.881121, 5.884569, 12.296117], [3.79589, 7.650558, 11.390597], [3.79565, 5.057129, 10.614642], [1.893395, 6.748592, 9.734088], [3.79623, 8.447693, 8.844188], [3.796128, 5.87998, 8.085783], [5.694017, 7.613437, 7.179165], [1.898688, 5.067129, 6.264804], [3.79553, 6.775647, 5.630705], [3.796188, 0.819404, 15.04494], [5.698271, 2.586102, 16.197264], [3.797469, 4.305812, 16.859219], [3.797296, 1.740223, 17.717932], [5.698286, 3.47653, 18.626766], [5.698536, 0.911434, 19.446626], [5.696997, 1.749661, 0.835832], [7.597456, 3.47271, 1.738749], [7.598211, 0.910481, 2.606569], [5.698494, 2.643165, 3.262468], [5.696395, 8.520319, 4.437385], [5.670257, 2.485246, 13.818149], [7.595511, 4.211664, 13.334545], [3.795795, 1.660629, 12.257429], [5.704097, 3.381255, 11.389234], [5.701396, 0.799202, 10.622582], [3.795979, 2.499577, 9.706607], [5.699719, 4.20724, 8.850645], [5.695018, 1.636478, 8.081878], [7.595924, 3.365376, 7.185142], [3.796475, 0.819992, 6.26306], [5.697776, 2.526271, 5.630657], [5.664705, 5.070778, 14.970095], [7.597418, 6.858261, 16.178198], [5.705426, 8.552742, 16.857583], [5.699276, 5.994716, 17.713258], [7.596617, 7.719561, 18.626722], [7.596256, 5.161463, 19.437242], [7.597682, 5.993722, 0.836163], [1.896877, 7.72021, 1.745914], [1.896852, 5.156071, 2.609253], [7.596973, 6.892689, 3.263991], [7.596552, 4.273262, 4.438132], [7.595122, 6.728572, 13.823706], [1.896435, 8.460167, 13.205339], [5.710312, 5.884738, 12.295735], [7.595477, 7.597986, 11.394893], [7.595596, 5.039229, 10.641274], [5.698324, 6.748453, 9.733988], [7.595746, 8.447895, 8.84844], [7.595763, 5.891792, 8.054483], [1.898298, 7.61349, 7.180232], [5.693801, 5.067266, 6.264371], [7.596227, 6.77352, 5.629279]]}}, {"cell": "clean Σ9(221) tilt boundary", "k_mesh": [4, 4, 2], "energy_eV": -615856.3910071611, "stress_GPa": [[0.2942, -0.0, -0.0], [-0.0, -0.4854, -0.0], [-0.0, -0.0, -0.7075]], "total_site_moment_bohr_magnetons": 0.0, "start_made_by": "relaxation in the learned potential PET-OMat", "start_angstrom": {"symbols": ["Rh", "Rh", "Rh", "Rh", "Rh", "Rh", "Rh", "Rh", "Rh", "Rh", "Rh", "Rh", "Rh", "Rh", "Rh", "Rh", "Rh", "Rh", "Rh", "Rh", "Rh", "Rh", "Rh", "Rh", "Rh", "Rh", "Rh", "Rh", "Rh", "Rh", "Rh", "Rh", "Rh", "Rh", "Rh", "Rh", "Rh", "Rh", "Rh", "Rh", "Rh", "Rh", "Rh", "Rh", "Rh", "Rh", "Rh", "Rh", "Rh", "Rh", "Rh", "Rh", "Rh", "Rh", "Rh", "Rh", "Rh", "Rh", "Rh", "Rh", "Rh", "Rh", "Rh", "Rh", "Rh", "Rh", "Rh", "Rh", "Rh", "Rh", "Rh", "Rh", "Rh", "Rh", "Rh", "Rh", "Rh", "Rh", "Rh", "Rh", "Rh", "Rh", "Rh", "Rh", "Rh", "Rh", "Rh", "Rh", "Rh", "Rh", "Rh", "Rh", "Rh", "Rh", "Rh", "Rh"], "cell": [[8.060381, -0.0, -0.0], [-0.0, 8.060381, -0.0], [0.0, 0.0, 20.782022]], "positions": [[3.3586, 7.579174, 16.051456], [4.701997, 1.852554, 16.621307], [3.3586, 4.03587, 17.299337], [4.701997, 6.291034, 17.965432], [3.3586, 0.482644, 18.555604], [4.701997, 2.700612, 19.188815], [3.3586, 4.92499, 19.835748], [4.701997, 7.198304, 20.455529], [0.671807, 1.362302, 0.320441], [2.015203, 3.58027, 0.953652], [0.671807, 5.832261, 1.543824], [2.015203, 0.027043, 2.209919], [0.671807, 2.21036, 2.887949], [2.015203, 4.54412, 3.4578], [0.671807, 6.694467, 4.010562], [2.015203, 2.664277, 5.107683], [2.015203, 5.428828, 15.498694], [3.3586, 1.398637, 14.401573], [2.015203, 3.548984, 13.848811], [3.3586, 5.882744, 13.27896], [2.015203, 8.066061, 12.600929], [3.3586, 2.260843, 11.934835], [2.015203, 4.512834, 11.344663], [3.3586, 6.730802, 10.711452], [2.015203, 0.8948, 10.064519], [3.3586, 3.168114, 9.444737], [2.015203, 5.392493, 8.797804], [3.3586, 7.61046, 8.164593], [2.015203, 1.80207, 7.574421], [3.3586, 4.057234, 6.908327], [2.015203, 6.240551, 6.230296], [3.3586, 0.51393, 5.660445], [6.045394, 7.579174, 16.051456], [7.388791, 1.852554, 16.621307], [6.045394, 4.03587, 17.299337], [7.388791, 6.291034, 17.965432], [6.045394, 0.482644, 18.555604], [7.388791, 2.700612, 19.188815], [6.045394, 4.92499, 19.835748], [7.388791, 7.198304, 20.455529], [3.3586, 1.362302, 0.320441], [4.701997, 3.58027, 0.953652], [3.3586, 5.832261, 1.543824], [4.701997, 0.027043, 2.209919], [3.3586, 2.21036, 2.887949], [4.701997, 4.54412, 3.4578], [3.3586, 6.694467, 4.010562], [4.701997, 2.664277, 5.107683], [4.701997, 5.428828, 15.498694], [6.045394, 1.398637, 14.401573], [4.701997, 3.548984, 13.848811], [6.045394, 5.882744, 13.27896], [4.701997, 8.066061, 12.600929], [6.045394, 2.260843, 11.934835], [4.701997, 4.512834, 11.344663], [6.045394, 6.730802, 10.711452], [4.701997, 0.8948, 10.064519], [6.045394, 3.168114, 9.444737], [4.701997, 5.392493, 8.797804], [6.045394, 7.61046, 8.164593], [4.701997, 1.80207, 7.574421], [6.045394, 4.057234, 6.908327], [4.701997, 6.240551, 6.230296], [6.045394, 0.51393, 5.660445], [0.671807, 7.579174, 16.051456], [2.015203, 1.852554, 16.621307], [0.671807, 4.03587, 17.299337], [2.015203, 6.291034, 17.965432], [0.671807, 0.482644, 18.555604], [2.015203, 2.700612, 19.188815], [0.671807, 4.92499, 19.835748], [2.015203, 7.198304, 20.455529], [6.045394, 1.362302, 0.320441], [7.388791, 3.58027, 0.953652], [6.045394, 5.832261, 1.543824], [7.388791, 0.027043, 2.209919], [6.045394, 2.21036, 2.887949], [7.388791, 4.54412, 3.4578], [6.045394, 6.694467, 4.010562], [7.388791, 2.664277, 5.107683], [7.388791, 5.428828, 15.498694], [0.671807, 1.398637, 14.401573], [7.388791, 3.548984, 13.848811], [0.671807, 5.882744, 13.27896], [7.388791, 8.066061, 12.600929], [0.671807, 2.260843, 11.934835], [7.388791, 4.512834, 11.344663], [0.671807, 6.730802, 10.711452], [7.388791, 0.8948, 10.064519], [0.671807, 3.168114, 9.444737], [7.388791, 5.392493, 8.797804], [0.671807, 7.61046, 8.164593], [7.388791, 1.80207, 7.574421], [0.671807, 4.057234, 6.908327], [7.388791, 6.240551, 6.230296], [0.671807, 0.51393, 5.660445]]}, "relaxed_by_dft_angstrom": {"symbols": ["Rh", "Rh", "Rh", "Rh", "Rh", "Rh", "Rh", "Rh", "Rh", "Rh", "Rh", "Rh", "Rh", "Rh", "Rh", "Rh", "Rh", "Rh", "Rh", "Rh", "Rh", "Rh", "Rh", "Rh", "Rh", "Rh", "Rh", "Rh", "Rh", "Rh", "Rh", "Rh", "Rh", "Rh", "Rh", "Rh", "Rh", "Rh", "Rh", "Rh", "Rh", "Rh", "Rh", "Rh", "Rh", "Rh", "Rh", "Rh", "Rh", "Rh", "Rh", "Rh", "Rh", "Rh", "Rh", "Rh", "Rh", "Rh", "Rh", "Rh", "Rh", "Rh", "Rh", "Rh", "Rh", "Rh", "Rh", "Rh", "Rh", "Rh", "Rh", "Rh", "Rh", "Rh", "Rh", "Rh", "Rh", "Rh", "Rh", "Rh", "Rh", "Rh", "Rh", "Rh", "Rh", "Rh", "Rh", "Rh", "Rh", "Rh", "Rh", "Rh", "Rh", "Rh", "Rh", "Rh"], "cell": [[8.060381, 0.0, 0.0], [0.0, 8.060381, 0.0], [0.0, 0.0, 20.782022]], "positions": [[3.3586, 7.581341, 16.048625], [4.701997, 1.863163, 16.630248], [3.3586, 4.046292, 17.308897], [4.701997, 6.29341, 17.966564], [3.3586, 0.483321, 18.555436], [4.701997, 2.701338, 19.191984], [3.3586, 4.923671, 19.841101], [4.701997, 7.199623, 20.450177], [0.671807, 1.361575, 0.317271], [2.015203, 3.579593, 0.95382], [0.671807, 5.829884, 1.542692], [2.015203, 0.016621, 2.200359], [0.671807, 2.199751, 2.879008], [2.015203, 4.541954, 3.460631], [0.671807, 6.699629, 4.013869], [2.015203, 2.669439, 5.104376], [2.015203, 5.423666, 15.495387], [3.3586, 1.393475, 14.40488], [2.015203, 3.551151, 13.851642], [3.3586, 5.893353, 13.270019], [2.015203, 8.076483, 12.59137], [3.3586, 2.26322, 11.933703], [2.015203, 4.513511, 11.344831], [3.3586, 6.731529, 10.708282], [2.015203, 0.893481, 10.059166], [3.3586, 3.169433, 9.45009], [2.015203, 5.391766, 8.800973], [3.3586, 7.609784, 8.164425], [2.015203, 1.799694, 7.575553], [3.3586, 4.046812, 6.917886], [2.015203, 6.229941, 6.239237], [3.3586, 0.511763, 5.657614], [6.045394, 7.581341, 16.048625], [7.388791, 1.863163, 16.630248], [6.045394, 4.046292, 17.308897], [7.388791, 6.29341, 17.966564], [6.045394, 0.483321, 18.555436], [7.388791, 2.701338, 19.191984], [6.045394, 4.923671, 19.841101], [7.388791, 7.199623, 20.450177], [3.3586, 1.361575, 0.317271], [4.701997, 3.579593, 0.95382], [3.3586, 5.829884, 1.542692], [4.701997, 0.016621, 2.200359], [3.3586, 2.199751, 2.879008], [4.701997, 4.541954, 3.460631], [3.3586, 6.699629, 4.013869], [4.701997, 2.669439, 5.104376], [4.701997, 5.423666, 15.495387], [6.045394, 1.393475, 14.40488], [4.701997, 3.551151, 13.851642], [6.045394, 5.893353, 13.270019], [4.701997, 8.076483, 12.59137], [6.045394, 2.26322, 11.933703], [4.701997, 4.513511, 11.344831], [6.045394, 6.731529, 10.708282], [4.701997, 0.893481, 10.059166], [6.045394, 3.169433, 9.45009], [4.701997, 5.391766, 8.800973], [6.045394, 7.609784, 8.164425], [4.701997, 1.799694, 7.575553], [6.045394, 4.046812, 6.917886], [4.701997, 6.229941, 6.239237], [6.045394, 0.511763, 5.657614], [0.671807, 7.581341, 16.048625], [2.015203, 1.863163, 16.630248], [0.671807, 4.046292, 17.308897], [2.015203, 6.29341, 17.966564], [0.671807, 0.483321, 18.555436], [2.015203, 2.701338, 19.191984], [0.671807, 4.923671, 19.841101], [2.015203, 7.199623, 20.450177], [6.045394, 1.361575, 0.317271], [7.388791, 3.579593, 0.95382], [6.045394, 5.829884, 1.542692], [7.388791, 0.016621, 2.200359], [6.045394, 2.199751, 2.879008], [7.388791, 4.541954, 3.460631], [6.045394, 6.699629, 4.013869], [7.388791, 2.669439, 5.104376], [7.388791, 5.423666, 15.495387], [0.671807, 1.393475, 14.40488], [7.388791, 3.551151, 13.851642], [0.671807, 5.893353, 13.270019], [7.388791, 8.076483, 12.59137], [0.671807, 2.26322, 11.933703], [7.388791, 4.513511, 11.344831], [0.671807, 6.731529, 10.708282], [7.388791, 0.893481, 10.059166], [0.671807, 3.169433, 9.45009], [7.388791, 5.391766, 8.800973], [0.671807, 7.609784, 8.164425], [7.388791, 1.799694, 7.575553], [0.671807, 4.046812, 6.917886], [7.388791, 6.229941, 6.239237], [0.671807, 0.511763, 5.657614]]}}, {"cell": "Σ9(221) tilt boundary with one Ti", "site": "in place of one Rh, 0.0 Å from site 6, with like sites only 2.68 Å apart, 12 neighbours at 2.64–2.73 Å and the next at 3.76", "energy_from_the_grain_eV": -0.159, "k_mesh": [4, 4, 2], "energy_eV": -611948.2893744565, "stress_GPa": [[0.1284, -0.0, -0.0], [-0.0, -0.7334, 0.0107], [-0.0, 0.0107, -0.8234]], "total_site_moment_bohr_magnetons": 0.0, "start_made_by": "relaxation in the learned potential PET-OMat", "start_angstrom": {"symbols": ["Rh", "Rh", "Rh", "Rh", "Rh", "Rh", "Rh", "Rh", "Rh", "Rh", "Rh", "Rh", "Rh", "Rh", "Rh", "Rh", "Rh", "Rh", "Rh", "Rh", "Rh", "Rh", "Rh", "Rh", "Rh", "Rh", "Rh", "Rh", "Rh", "Rh", "Rh", "Rh", "Rh", "Rh", "Rh", "Rh", "Rh", "Rh", "Rh", "Rh", "Rh", "Rh", "Rh", "Rh", "Rh", "Rh", "Rh", "Rh", "Rh", "Rh", "Rh", "Rh", "Rh", "Rh", "Rh", "Rh", "Rh", "Rh", "Rh", "Rh", "Rh", "Rh", "Rh", "Rh", "Rh", "Rh", "Rh", "Rh", "Rh", "Rh", "Rh", "Ti", "Rh", "Rh", "Rh", "Rh", "Rh", "Rh", "Rh", "Rh", "Rh", "Rh", "Rh", "Rh", "Rh", "Rh", "Rh", "Rh", "Rh", "Rh", "Rh", "Rh", "Rh", "Rh", "Rh", "Rh"], "cell": [[8.060381, 0.0, 0.0], [0.0, 8.060381, 0.0], [0.0, 0.0, 20.782022]], "positions": [[3.358023, 7.593995, 16.05923], [4.712942, 1.899858, 16.595636], [3.357415, 4.060989, 17.315257], [4.70119, 6.317902, 17.981297], [3.347261, 0.493023, 18.565817], [4.713848, 2.700235, 19.187758], [3.354212, 4.94525, 19.845081], [4.663217, 7.219934, 20.461268], [0.676129, 1.388613, 0.317854], [2.016147, 3.6103, 0.956404], [0.678863, 5.85261, 1.548579], [2.016147, 0.03442, 2.197765], [0.672867, 2.23646, 2.866797], [2.016147, 4.558171, 3.481009], [0.672665, 6.715369, 4.018103], [2.016147, 2.649091, 5.102307], [2.016147, 5.429729, 15.493469], [3.353979, 1.384199, 14.402734], [2.016147, 3.550986, 13.855712], [3.36069, 5.881553, 13.267794], [2.016147, 8.064206, 12.592188], [3.359819, 2.253765, 11.938544], [2.016147, 4.502603, 11.346278], [3.35939, 6.718007, 10.707216], [2.016147, 0.882301, 10.064212], [3.359772, 3.158342, 9.45553], [2.016147, 5.376819, 8.800442], [3.359509, 7.594206, 8.169041], [2.016147, 1.789418, 7.583034], [3.359172, 4.029395, 6.919193], [2.016147, 6.210782, 6.234262], [3.360418, 0.500824, 5.679904], [6.046338, 7.597837, 16.069988], [7.379734, 1.899858, 16.595636], [6.046338, 4.071643, 17.319852], [7.391486, 6.317902, 17.981297], [6.046338, 0.507194, 18.564626], [7.378828, 2.700235, 19.187758], [6.046338, 4.949244, 19.8446], [7.429459, 7.219934, 20.461268], [3.356166, 1.388613, 0.317854], [4.715095, 3.630742, 0.966718], [3.353432, 5.85261, 1.548579], [4.699721, 0.035033, 2.198053], [3.359428, 2.23646, 2.866797], [4.704661, 4.551325, 3.513733], [3.35963, 6.715369, 4.018103], [4.705517, 2.645267, 5.10569], [4.702724, 5.442113, 15.500919], [6.046338, 1.379294, 14.396704], [4.702753, 3.544851, 13.87135], [6.046338, 5.879004, 13.270103], [4.702831, 8.064312, 12.59242], [6.046338, 2.255271, 11.937787], [4.703095, 4.501434, 11.35105], [6.046338, 6.718284, 10.710164], [4.703306, 0.881533, 10.064542], [6.046338, 3.158566, 9.455558], [4.703129, 5.377058, 8.801259], [6.046338, 7.593678, 8.16911], [4.7029, 1.788672, 7.584694], [6.046338, 4.029488, 6.92164], [4.704061, 6.209003, 6.233559], [6.046338, 0.496667, 5.679321], [0.674272, 7.593995, 16.05923], [2.016147, 1.884518, 16.629849], [0.67488, 4.060989, 17.315257], [2.016147, 6.315228, 17.975678], [0.685034, 0.493023, 18.565817], [2.016147, 2.716632, 19.194892], [0.678083, 4.94525, 19.845081], [2.016147, 7.23738, 20.489993], [6.046338, 1.379627, 0.320334], [7.377581, 3.630742, 0.966718], [6.046338, 5.842814, 1.548229], [7.392955, 0.035033, 2.198053], [6.046338, 2.219358, 2.868837], [7.388015, 4.551325, 3.513733], [6.046338, 6.720747, 4.011541], [7.387159, 2.645267, 5.10569], [7.389952, 5.442113, 15.500919], [0.678316, 1.384199, 14.402734], [7.389923, 3.544851, 13.87135], [0.671605, 5.881553, 13.267794], [7.389845, 8.064312, 12.59242], [0.672476, 2.253765, 11.938544], [7.389581, 4.501434, 11.35105], [0.672905, 6.718007, 10.707216], [7.38937, 0.881533, 10.064542], [0.672523, 3.158342, 9.45553], [7.389547, 5.377058, 8.801259], [0.672786, 7.594206, 8.169041], [7.389776, 1.788672, 7.584694], [0.673123, 4.029395, 6.919193], [7.388615, 6.209003, 6.233559], [0.671877, 0.500824, 5.679904]]}, "relaxed_by_dft_angstrom": {"symbols": ["Rh", "Rh", "Rh", "Rh", "Rh", "Rh", "Rh", "Rh", "Rh", "Rh", "Rh", "Rh", "Rh", "Rh", "Rh", "Rh", "Rh", "Rh", "Rh", "Rh", "Rh", "Rh", "Rh", "Rh", "Rh", "Rh", "Rh", "Rh", "Rh", "Rh", "Rh", "Rh", "Rh", "Rh", "Rh", "Rh", "Rh", "Rh", "Rh", "Rh", "Rh", "Rh", "Rh", "Rh", "Rh", "Rh", "Rh", "Rh", "Rh", "Rh", "Rh", "Rh", "Rh", "Rh", "Rh", "Rh", "Rh", "Rh", "Rh", "Rh", "Rh", "Rh", "Rh", "Rh", "Rh", "Rh", "Rh", "Rh", "Rh", "Rh", "Rh", "Ti", "Rh", "Rh", "Rh", "Rh", "Rh", "Rh", "Rh", "Rh", "Rh", "Rh", "Rh", "Rh", "Rh", "Rh", "Rh", "Rh", "Rh", "Rh", "Rh", "Rh", "Rh", "Rh", "Rh", "Rh"], "cell": [[8.060381, 0.0, 0.0], [0.0, 8.060381, 0.0], [0.0, 0.0, 20.782022]], "positions": [[3.355669, 7.59283, 16.059218], [4.71291, 1.904353, 16.59143], [3.357571, 4.060126, 17.3211], [4.699813, 6.320577, 17.982564], [3.342811, 0.494664, 18.562665], [4.716865, 2.695442, 19.191822], [3.353354, 4.944448, 19.847347], [4.657899, 7.217801, 20.458491], [0.67949, 1.388176, 0.318078], [2.016147, 3.608546, 0.957707], [0.679332, 5.854591, 1.543908], [2.016147, 0.038876, 2.207049], [0.672463, 2.234674, 2.871753], [2.016147, 4.553894, 3.472867], [0.674439, 6.707576, 4.019794], [2.016147, 2.657153, 5.10308], [2.016147, 5.422534, 15.495241], [3.353642, 1.38402, 14.404832], [2.016147, 3.551125, 13.849592], [3.359477, 5.878645, 13.268092], [2.016147, 8.061834, 12.594096], [3.360162, 2.25213, 11.938209], [2.016147, 4.500951, 11.344791], [3.359416, 6.717754, 10.708152], [2.016147, 0.882556, 10.063502], [3.359954, 3.158069, 9.453867], [2.016147, 5.378606, 8.801742], [3.359008, 7.597393, 8.167943], [2.016147, 1.788685, 7.580397], [3.358959, 4.034161, 6.919153], [2.016147, 6.216773, 6.236243], [3.361212, 0.507838, 5.667825], [6.046338, 7.597291, 16.070078], [7.379765, 1.904353, 16.59143], [6.046338, 4.0728, 17.32185], [7.392863, 6.320577, 17.982564], [6.046338, 0.503361, 18.564164], [7.375811, 2.695442, 19.191822], [6.046338, 4.948647, 19.843012], [7.434777, 7.217801, 20.458491], [3.352805, 1.388176, 0.318078], [4.718081, 3.630074, 0.970311], [3.352963, 5.854591, 1.543908], [4.699537, 0.031665, 2.193941], [3.359832, 2.234674, 2.871753], [4.706604, 4.550381, 3.505357], [3.357856, 6.707576, 4.019794], [4.706124, 2.654648, 5.107733], [4.700893, 5.440841, 15.501204], [6.046338, 1.377197, 14.394802], [4.702305, 3.541619, 13.871174], [6.046338, 5.876331, 13.272243], [4.70199, 8.060405, 12.593459], [6.046338, 2.253259, 11.938125], [4.703855, 4.499372, 11.350865], [6.046338, 6.717768, 10.712037], [4.703381, 0.880881, 10.06479], [6.046338, 3.158645, 9.454039], [4.702736, 5.379653, 8.801633], [6.046338, 7.596965, 8.168465], [4.703645, 1.787652, 7.58417], [6.046338, 4.03393, 6.923412], [4.704112, 6.213751, 6.23714], [6.046338, 0.502333, 5.670841], [0.676626, 7.59283, 16.059218], [2.016147, 1.885139, 16.63419], [0.674723, 4.060126, 17.3211], [2.016147, 6.320343, 17.987707], [0.689484, 0.494664, 18.562665], [2.016147, 2.713628, 19.200125], [0.67894, 4.944448, 19.847347], [2.016147, 7.234138, 20.491681], [6.046338, 1.37826, 0.317843], [7.374595, 3.630074, 0.970311], [6.046338, 5.851101, 1.544597], [7.393139, 0.031665, 2.193941], [6.046338, 2.214746, 2.873429], [7.386072, 4.550381, 3.505357], [6.046338, 6.713207, 4.014144], [7.386552, 2.654648, 5.107733], [7.391783, 5.440841, 15.501204], [0.678653, 1.38402, 14.404832], [7.390371, 3.541619, 13.871174], [0.672817, 5.878645, 13.268092], [7.390686, 8.060405, 12.593459], [0.672133, 2.25213, 11.938209], [7.388821, 4.499372, 11.350865], [0.672878, 6.717754, 10.708152], [7.389295, 0.880881, 10.06479], [0.672341, 3.158069, 9.453867], [7.38994, 5.379653, 8.801633], [0.673287, 7.597393, 8.167943], [7.389031, 1.787652, 7.58417], [0.673336, 4.034161, 6.919153], [7.388564, 6.213751, 6.23714], [0.671083, 0.507838, 5.667825]]}}, {"cell": "Σ9(221) tilt boundary with one Ti", "site": "in place of one Rh, 0.2 Å from site 2, with like sites only 2.69 Å apart, 11 neighbours at 2.45–3.10 Å and the next at 3.61", "energy_from_the_grain_eV": -0.03, "k_mesh": [4, 4, 2], "energy_eV": -611948.1603226968, "stress_GPa": [[0.1892, -0.0, -0.0], [-0.0, -0.758, -0.1345], [-0.0, -0.1345, -0.8323]], "total_site_moment_bohr_magnetons": 0.0, "start_made_by": "relaxation in the learned potential PET-OMat", "start_angstrom": {"symbols": ["Rh", "Rh", "Rh", "Rh", "Rh", "Rh", "Rh", "Rh", "Rh", "Rh", "Rh", "Rh", "Rh", "Rh", "Rh", "Rh", "Rh", "Rh", "Rh", "Rh", "Rh", "Rh", "Rh", "Rh", "Rh", "Rh", "Rh", "Rh", "Rh", "Rh", "Rh", "Rh", "Rh", "Rh", "Rh", "Rh", "Rh", "Rh", "Rh", "Rh", "Rh", "Rh", "Rh", "Rh", "Rh", "Rh", "Rh", "Rh", "Rh", "Rh", "Rh", "Rh", "Rh", "Rh", "Rh", "Rh", "Rh", "Rh", "Rh", "Rh", "Rh", "Rh", "Rh", "Rh", "Ti", "Rh", "Rh", "Rh", "Rh", "Rh", "Rh", "Rh", "Rh", "Rh", "Rh", "Rh", "Rh", "Rh", "Rh", "Rh", "Rh", "Rh", "Rh", "Rh", "Rh", "Rh", "Rh", "Rh", "Rh", "Rh", "Rh", "Rh", "Rh", "Rh", "Rh", "Rh"], "cell": [[8.060381, 0.0, 0.0], [0.0, 8.060381, 0.0], [0.0, 0.0, 20.782022]], "positions": [[3.335879, 7.588354, 16.063031], [4.702941, 1.869326, 16.631027], [3.370247, 4.069132, 17.339102], [4.702941, 6.29134, 17.973005], [3.358617, 0.486372, 18.555394], [4.702941, 2.698124, 19.201555], [3.366584, 4.923949, 19.868081], [4.702941, 7.20725, 20.454909], [0.672751, 1.38186, 0.346177], [2.014793, 3.593496, 0.964073], [0.672751, 5.841989, 1.545424], [2.01773, 0.025425, 2.207446], [0.672751, 2.208825, 2.878226], [2.015136, 4.554503, 3.476668], [0.672751, 6.711859, 4.017964], [2.015526, 2.665564, 5.106836], [2.019387, 5.399059, 15.506675], [3.348577, 1.398524, 14.412151], [2.017538, 3.565728, 13.814146], [3.358311, 5.892886, 13.283481], [2.013633, 8.072138, 12.613171], [3.362372, 2.259691, 11.936856], [2.018815, 4.514894, 11.337551], [3.358786, 6.732677, 10.71524], [2.01637, 0.890523, 10.067969], [3.360562, 3.168401, 9.454129], [2.016625, 5.392762, 8.80345], [3.359402, 7.607667, 8.169256], [2.01646, 1.799044, 7.58137], [3.360214, 4.0461, 6.922037], [2.015663, 6.226759, 6.239828], [3.359872, 0.511839, 5.670142], [6.070003, 7.588354, 16.063031], [7.381802, 1.874248, 16.639631], [6.035635, 4.069132, 17.339102], [7.409634, 6.315468, 17.962677], [6.047266, 0.486372, 18.555394], [7.393041, 2.706508, 19.197954], [6.039298, 4.923949, 19.868081], [7.394491, 7.21477, 20.450408], [3.356511, 1.369093, 0.323854], [4.702941, 3.594458, 0.955852], [3.358016, 5.843514, 1.554683], [4.702941, 0.028127, 2.207127], [3.362088, 2.21324, 2.879583], [4.702941, 4.551364, 3.473334], [3.36056, 6.711136, 4.021133], [4.702941, 2.666244, 5.108661], [4.702941, 5.432309, 15.508104], [6.057306, 1.398524, 14.412151], [4.702941, 3.547857, 13.864324], [6.047571, 5.892886, 13.283481], [4.702941, 8.07237, 12.602888], [6.04351, 2.259691, 11.936856], [4.702941, 4.513928, 11.352843], [6.047096, 6.732677, 10.71524], [4.702941, 0.890049, 10.065181], [6.045321, 3.168401, 9.454129], [4.702941, 5.39199, 8.80826], [6.046481, 7.607667, 8.169256], [4.702941, 1.800132, 7.583654], [6.045668, 4.0461, 6.922037], [4.702941, 6.227443, 6.243968], [6.046011, 0.511839, 5.670142], [0.672751, 7.537237, 15.91262], [2.024081, 1.874248, 16.639631], [0.672751, 4.061372, 17.323112], [1.996249, 6.315468, 17.962677], [0.672751, 0.485935, 18.513139], [2.012842, 2.706508, 19.197954], [0.672751, 4.934074, 19.843486], [2.011392, 7.21477, 20.450408], [6.049372, 1.369093, 0.323854], [7.39109, 3.593496, 0.964073], [6.047867, 5.843514, 1.554683], [7.388152, 0.025425, 2.207446], [6.043794, 2.21324, 2.879583], [7.390746, 4.554503, 3.476668], [6.045322, 6.711136, 4.021133], [7.390357, 2.665564, 5.106836], [7.386495, 5.399059, 15.506675], [0.672751, 1.417508, 14.425551], [7.388345, 3.565728, 13.814146], [0.672751, 5.887647, 13.283672], [7.392249, 8.072138, 12.613171], [0.672751, 2.261161, 11.926727], [7.387067, 4.514894, 11.337551], [0.672751, 6.732341, 10.717098], [7.389512, 0.890523, 10.067969], [0.672751, 3.168947, 9.450455], [7.389258, 5.392762, 8.80345], [0.672751, 7.608213, 8.170454], [7.389423, 1.799044, 7.58137], [0.672751, 4.044169, 6.923837], [7.390219, 6.226759, 6.239828], [0.672751, 0.510674, 5.670482]]}, "relaxed_by_dft_angstrom": {"symbols": ["Rh", "Rh", "Rh", "Rh", "Rh", "Rh", "Rh", "Rh", "Rh", "Rh", "Rh", "Rh", "Rh", "Rh", "Rh", "Rh", "Rh", "Rh", "Rh", "Rh", "Rh", "Rh", "Rh", "Rh", "Rh", "Rh", "Rh", "Rh", "Rh", "Rh", "Rh", "Rh", "Rh", "Rh", "Rh", "Rh", "Rh", "Rh", "Rh", "Rh", "Rh", "Rh", "Rh", "Rh", "Rh", "Rh", "Rh", "Rh", "Rh", "Rh", "Rh", "Rh", "Rh", "Rh", "Rh", "Rh", "Rh", "Rh", "Rh", "Rh", "Rh", "Rh", "Rh", "Rh", "Ti", "Rh", "Rh", "Rh", "Rh", "Rh", "Rh", "Rh", "Rh", "Rh", "Rh", "Rh", "Rh", "Rh", "Rh", "Rh", "Rh", "Rh", "Rh", "Rh", "Rh", "Rh", "Rh", "Rh", "Rh", "Rh", "Rh", "Rh", "Rh", "Rh", "Rh", "Rh"], "cell": [[8.060381, 0.0, 0.0], [0.0, 8.060381, 0.0], [0.0, 0.0, 20.782022]], "positions": [[3.335674, 7.593563, 16.06872], [4.702941, 1.874013, 16.620452], [3.372225, 4.06862, 17.340348], [4.702941, 6.295446, 17.97856], [3.354733, 0.487732, 18.554171], [4.702941, 2.693345, 19.20189], [3.369186, 4.923164, 19.865239], [4.702941, 7.205923, 20.456165], [0.672751, 1.381924, 0.341646], [2.013822, 3.59118, 0.964267], [0.672751, 5.84195, 1.541802], [2.017367, 0.024332, 2.208105], [0.672751, 2.201692, 2.8827], [2.014541, 4.552575, 3.467779], [0.672751, 6.705322, 4.019559], [2.016742, 2.673617, 5.107696], [2.022875, 5.401844, 15.508854], [3.350291, 1.39658, 14.407371], [2.014845, 3.561825, 13.823856], [3.361173, 5.889094, 13.282747], [2.013408, 8.071071, 12.611328], [3.361635, 2.263391, 11.936747], [2.017153, 4.514792, 11.340505], [3.359346, 6.731832, 10.713946], [2.016076, 0.89351, 10.069647], [3.361378, 3.169812, 9.454483], [2.015974, 5.395312, 8.804209], [3.359891, 7.61086, 8.168493], [2.017128, 1.799825, 7.579767], [3.359619, 4.051492, 6.923606], [2.014898, 6.233787, 6.24424], [3.360579, 0.516736, 5.663762], [6.070209, 7.593563, 16.06872], [7.379283, 1.878734, 16.631681], [6.033657, 4.06862, 17.340348], [7.410951, 6.312801, 17.964731], [6.051149, 0.487732, 18.554171], [7.391242, 2.706643, 19.198805], [6.036697, 4.923164, 19.865239], [7.396171, 7.212795, 20.449124], [3.355362, 1.365901, 0.323953], [4.702941, 3.587497, 0.962087], [3.358569, 5.843421, 1.55407], [4.702941, 0.02704, 2.208544], [3.36243, 2.210089, 2.885717], [4.702941, 4.548395, 3.468268], [3.35976, 6.706523, 4.023141], [4.702941, 2.674397, 5.113247], [4.702941, 5.433944, 15.512525], [6.055591, 1.39658, 14.407371], [4.702941, 3.542912, 13.870772], [6.044709, 5.889094, 13.282747], [4.702941, 8.070976, 12.600578], [6.044248, 2.263391, 11.936747], [4.702941, 4.515721, 11.356898], [6.046536, 6.731832, 10.713946], [4.702941, 0.890883, 10.066983], [6.044504, 3.169812, 9.454483], [4.702941, 5.393405, 8.807933], [6.045991, 7.61086, 8.168493], [4.702941, 1.801234, 7.584465], [6.046264, 4.051492, 6.923606], [4.702941, 6.231542, 6.244113], [6.045304, 0.516736, 5.663762], [0.672751, 7.519064, 15.916967], [2.0266, 1.878734, 16.631681], [0.672751, 4.055344, 17.316009], [1.994931, 6.312801, 17.964731], [0.672751, 0.49154, 18.500008], [2.014641, 2.706643, 19.198805], [0.672751, 4.932507, 19.840555], [2.009712, 7.212795, 20.449124], [6.05052, 1.365901, 0.323953], [7.392061, 3.59118, 0.964267], [6.047313, 5.843421, 1.55407], [7.388516, 0.024332, 2.208105], [6.043452, 2.210089, 2.885717], [7.391342, 4.552575, 3.467779], [6.046123, 6.706523, 4.023141], [7.38914, 2.673617, 5.107696], [7.383008, 5.401844, 15.508854], [0.672751, 1.400336, 14.425656], [7.391038, 3.561825, 13.823856], [0.672751, 5.884415, 13.28667], [7.392474, 8.071071, 12.611328], [0.672751, 2.259802, 11.922547], [7.388729, 4.514792, 11.340505], [0.672751, 6.730677, 10.720268], [7.389806, 0.89351, 10.069647], [0.672751, 3.169714, 9.447396], [7.389909, 5.395312, 8.804209], [0.672751, 7.611378, 8.173829], [7.388755, 1.799825, 7.579767], [0.672751, 4.049237, 6.922434], [7.390985, 6.233787, 6.24424], [0.672751, 0.514573, 5.665383]]}}, {"cell": "Σ9(221) tilt boundary with one Ti", "site": "in place of one Rh, 0.1 Å from site 4, with like sites only 2.69 Å apart, 11 neighbours at 2.62–2.73 Å and the next at 3.64", "energy_from_the_grain_eV": 0.07, "k_mesh": [4, 4, 2], "energy_eV": -611948.0610233619, "stress_GPa": [[-0.0675, -0.0, -0.0], [-0.0, -0.8878, -0.1702], [-0.0, -0.1702, -0.638]], "total_site_moment_bohr_magnetons": 0.0, "start_made_by": "relaxation in the learned potential PET-OMat", "start_angstrom": {"symbols": ["Rh", "Rh", "Rh", "Rh", "Rh", "Rh", "Rh", "Rh", "Rh", "Rh", "Rh", "Rh", "Rh", "Rh", "Rh", "Rh", "Rh", "Rh", "Rh", "Rh", "Rh", "Rh", "Rh", "Rh", "Rh", "Rh", "Rh", "Rh", "Rh", "Rh", "Rh", "Rh", "Rh", "Rh", "Rh", "Rh", "Rh", "Rh", "Rh", "Rh", "Rh", "Rh", "Rh", "Rh", "Rh", "Rh", "Rh", "Rh", "Rh", "Rh", "Rh", "Rh", "Rh", "Rh", "Rh", "Rh", "Rh", "Rh", "Rh", "Rh", "Rh", "Rh", "Rh", "Rh", "Rh", "Rh", "Ti", "Rh", "Rh", "Rh", "Rh", "Rh", "Rh", "Rh", "Rh", "Rh", "Rh", "Rh", "Rh", "Rh", "Rh", "Rh", "Rh", "Rh", "Rh", "Rh", "Rh", "Rh", "Rh", "Rh", "Rh", "Rh", "Rh", "Rh", "Rh", "Rh"], "cell": [[8.060381, 0.0, 0.0], [0.0, 8.060381, 0.0], [0.0, 0.0, 20.782022]], "positions": [[3.377845, 7.604206, 16.094161], [4.702941, 1.933862, 16.608868], [3.323251, 4.092463, 17.304713], [4.702941, 6.312694, 17.984804], [3.37099, 0.540583, 18.56521], [4.702941, 2.736478, 19.177993], [3.356811, 4.946309, 19.84025], [4.702941, 7.2236, 20.452796], [0.672751, 1.392541, 0.317978], [2.012592, 3.610693, 0.95458], [0.672751, 5.861661, 1.574183], [2.014759, 0.047535, 2.209], [0.672751, 2.234249, 2.871655], [2.018892, 4.560122, 3.483743], [0.672751, 6.720524, 4.014585], [2.015063, 2.650925, 5.105287], [2.006924, 5.509381, 15.474296], [3.362098, 1.35278, 14.406332], [2.012201, 3.524389, 13.917804], [3.365214, 5.836909, 13.233777], [2.017296, 8.04368, 12.593367], [3.358834, 2.242628, 11.952685], [2.014481, 4.475889, 11.350059], [3.360307, 6.702872, 10.707534], [2.01577, 0.873056, 10.069917], [3.359848, 3.144756, 9.457405], [2.015903, 5.367658, 8.80126], [3.35964, 7.588365, 8.172129], [2.016122, 1.779849, 7.583174], [3.359131, 4.025577, 6.921824], [2.016519, 6.208544, 6.236111], [3.360062, 0.500255, 5.676], [6.028037, 7.604206, 16.094161], [7.393074, 1.898303, 16.623592], [6.082631, 4.092463, 17.304713], [7.399317, 6.313868, 17.977078], [6.034892, 0.540583, 18.56521], [7.401783, 2.748745, 19.182786], [6.049071, 4.946309, 19.84025], [7.392035, 7.231472, 20.455148], [3.366146, 1.386525, 0.333404], [4.702941, 3.609552, 0.954975], [3.356791, 5.852035, 1.546824], [4.702941, 0.046895, 2.195506], [3.359849, 2.232455, 2.877821], [4.702941, 4.561219, 3.478823], [3.362884, 6.723729, 4.011414], [4.702941, 2.653355, 5.105317], [4.702941, 5.477406, 15.4905], [6.043785, 1.35278, 14.406332], [4.702941, 3.528208, 13.906625], [6.040669, 5.836909, 13.233777], [4.702941, 8.043251, 12.592634], [6.047049, 2.242628, 11.952685], [4.702941, 4.475868, 11.346023], [6.045575, 6.702872, 10.707534], [4.702941, 0.873448, 10.070001], [6.046034, 3.144756, 9.457405], [4.702941, 5.367494, 8.799368], [6.046242, 7.588365, 8.172129], [4.702941, 1.780784, 7.583842], [6.046751, 4.025577, 6.921824], [4.702941, 6.207599, 6.233539], [6.04582, 0.500255, 5.676], [0.672751, 7.619549, 16.102211], [2.012808, 1.898303, 16.623592], [0.672751, 4.067558, 17.233008], [2.006565, 6.313868, 17.977078], [0.672751, 0.528719, 18.565328], [2.004099, 2.748745, 19.182786], [0.672751, 4.951053, 19.832437], [2.013847, 7.231472, 20.455148], [6.039736, 1.386525, 0.333404], [7.39329, 3.610693, 0.95458], [6.049091, 5.852035, 1.546824], [7.391124, 0.047535, 2.209], [6.046033, 2.232455, 2.877821], [7.38699, 4.560122, 3.483743], [6.042998, 6.723729, 4.011414], [7.39082, 2.650925, 5.105287], [7.398958, 5.509381, 15.474296], [0.672751, 1.350421, 14.401874], [7.393681, 3.524389, 13.917804], [0.672751, 5.849103, 13.241163], [7.388586, 8.04368, 12.593367], [0.672751, 2.242821, 11.952814], [7.391401, 4.475889, 11.350059], [0.672751, 6.703458, 10.706806], [7.390112, 0.873056, 10.069917], [0.672751, 3.144696, 9.456642], [7.389979, 5.367658, 8.80126], [0.672751, 7.58834, 8.171573], [7.38976, 1.779849, 7.583174], [0.672751, 4.025567, 6.921989], [7.389363, 6.208544, 6.236111], [0.672751, 0.49798, 5.67589]]}, "relaxed_by_dft_angstrom": {"symbols": ["Rh", "Rh", "Rh", "Rh", "Rh", "Rh", "Rh", "Rh", "Rh", "Rh", "Rh", "Rh", "Rh", "Rh", "Rh", "Rh", "Rh", "Rh", "Rh", "Rh", "Rh", "Rh", "Rh", "Rh", "Rh", "Rh", "Rh", "Rh", "Rh", "Rh", "Rh", "Rh", "Rh", "Rh", "Rh", "Rh", "Rh", "Rh", "Rh", "Rh", "Rh", "Rh", "Rh", "Rh", "Rh", "Rh", "Rh", "Rh", "Rh", "Rh", "Rh", "Rh", "Rh", "Rh", "Rh", "Rh", "Rh", "Rh", "Rh", "Rh", "Rh", "Rh", "Rh", "Rh", "Rh", "Rh", "Ti", "Rh", "Rh", "Rh", "Rh", "Rh", "Rh", "Rh", "Rh", "Rh", "Rh", "Rh", "Rh", "Rh", "Rh", "Rh", "Rh", "Rh", "Rh", "Rh", "Rh", "Rh", "Rh", "Rh", "Rh", "Rh", "Rh", "Rh", "Rh", "Rh"], "cell": [[8.060381, 0.0, 0.0], [0.0, 8.060381, 0.0], [0.0, 0.0, 20.782022]], "positions": [[3.379985, 7.590062, 16.073359], [4.702941, 1.911106, 16.627018], [3.324553, 4.080864, 17.307594], [4.702941, 6.31176, 17.977267], [3.373454, 0.52823, 18.565088], [4.702941, 2.728701, 19.181042], [3.355613, 4.944955, 19.832374], [4.702941, 7.216329, 20.455137], [0.672751, 1.387987, 0.320944], [2.011646, 3.606998, 0.949151], [0.672751, 5.858277, 1.579353], [2.01434, 0.045492, 2.210733], [0.672751, 2.238471, 2.871614], [2.018649, 4.55767, 3.479176], [0.672751, 6.720871, 4.016337], [2.014836, 2.656294, 5.107415], [1.996481, 5.488259, 15.48279], [3.364721, 1.376039, 14.414093], [2.011038, 3.533958, 13.893272], [3.365382, 5.851119, 13.245847], [2.017805, 8.052843, 12.600902], [3.359993, 2.243432, 11.949139], [2.014785, 4.487138, 11.35228], [3.359499, 6.710837, 10.714086], [2.015831, 0.876201, 10.068573], [3.35958, 3.148706, 9.457778], [2.015924, 5.372329, 8.806223], [3.359302, 7.591517, 8.171953], [2.01592, 1.781798, 7.583948], [3.358386, 4.030717, 6.92406], [2.017179, 6.20983, 6.236817], [3.359591, 0.505196, 5.671053], [6.025898, 7.590062, 16.073359], [7.399856, 1.881247, 16.6352], [6.081329, 4.080864, 17.307594], [7.400507, 6.314298, 17.971476], [6.032428, 0.52823, 18.565088], [7.403167, 2.742245, 19.180148], [6.05027, 4.944955, 19.832374], [7.393936, 7.225496, 20.454013], [3.368051, 1.380568, 0.335804], [4.702941, 3.606383, 0.952318], [3.35501, 5.846734, 1.545613], [4.702941, 0.042844, 2.201554], [3.358149, 2.231724, 2.879965], [4.702941, 4.559075, 3.473202], [3.364984, 6.72038, 4.012455], [4.702941, 2.662049, 5.108398], [4.702941, 5.45401, 15.497971], [6.041162, 1.376039, 14.414093], [4.702941, 3.539547, 13.875312], [6.0405, 5.851119, 13.245847], [4.702941, 8.051008, 12.601374], [6.045889, 2.243432, 11.949139], [4.702941, 4.487055, 11.344897], [6.046383, 6.710837, 10.714086], [4.702941, 0.873438, 10.066851], [6.046302, 3.148706, 9.457778], [4.702941, 5.372099, 8.804347], [6.04658, 7.591517, 8.171953], [4.702941, 1.783769, 7.584097], [6.047496, 4.030717, 6.92406], [4.702941, 6.211343, 6.237072], [6.046291, 0.505196, 5.671053], [0.672751, 7.611673, 16.079702], [2.006026, 1.881247, 16.6352], [0.672751, 4.048547, 17.241963], [2.005375, 6.314298, 17.971476], [0.672751, 0.520964, 18.563802], [2.002716, 2.742245, 19.180148], [0.672751, 4.94861, 19.82315], [2.011946, 7.225496, 20.454013], [6.037831, 1.380568, 0.335804], [7.394236, 3.606998, 0.949151], [6.050872, 5.846734, 1.545613], [7.391542, 0.045492, 2.210733], [6.047733, 2.231724, 2.879965], [7.387233, 4.55767, 3.479176], [6.040898, 6.72038, 4.012455], [7.391046, 2.656294, 5.107415], [7.409401, 5.488259, 15.48279], [0.672751, 1.375809, 14.404827], [7.394844, 3.533958, 13.893272], [0.672751, 5.867623, 13.25587], [7.388077, 8.052843, 12.600902], [0.672751, 2.243743, 11.94909], [7.391098, 4.487138, 11.35228], [0.672751, 6.712128, 10.712055], [7.390051, 0.876201, 10.068573], [0.672751, 3.148715, 9.457061], [7.389959, 5.372329, 8.806223], [0.672751, 7.591076, 8.172672], [7.389962, 1.781798, 7.583948], [0.672751, 4.030642, 6.923908], [7.388703, 6.20983, 6.236817], [0.672751, 0.501059, 5.674161]]}}, {"cell": "clean Σ5(100) twist boundary", "k_mesh": [4, 4, 2], "energy_eV": -641516.1895458375, "stress_GPa": [[0.8023, 0.0, -0.0], [0.0, 0.8023, -0.0], [-0.0, -0.0, -0.1472]], "total_site_moment_bohr_magnetons": 0.0, "start_made_by": "relaxation in the learned potential PET-OMat", "start_angstrom": {"symbols": ["Rh", "Rh", "Rh", "Rh", "Rh", "Rh", "Rh", "Rh", "Rh", "Rh", "Rh", "Rh", "Rh", "Rh", "Rh", "Rh", "Rh", "Rh", "Rh", "Rh", "Rh", "Rh", "Rh", "Rh", "Rh", "Rh", "Rh", "Rh", "Rh", "Rh", "Rh", "Rh", "Rh", "Rh", "Rh", "Rh", "Rh", "Rh", "Rh", "Rh", "Rh", "Rh", "Rh", "Rh", "Rh", "Rh", "Rh", "Rh", "Rh", "Rh", "Rh", "Rh", "Rh", "Rh", "Rh", "Rh", "Rh", "Rh", "Rh", "Rh", "Rh", "Rh", "Rh", "Rh", "Rh", "Rh", "Rh", "Rh", "Rh", "Rh", "Rh", "Rh", "Rh", "Rh", "Rh", "Rh", "Rh", "Rh", "Rh", "Rh", "Rh", "Rh", "Rh", "Rh", "Rh", "Rh", "Rh", "Rh", "Rh", "Rh", "Rh", "Rh", "Rh", "Rh", "Rh", "Rh", "Rh", "Rh", "Rh", "Rh"], "cell": [[8.060381, -2.686794, 0.0], [2.686794, 8.060381, 0.0], [0.0, 0.0, 19.503282]], "positions": [[8.083359, 2.701958, 15.791338], [2.668111, 2.695696, 15.791338], [2.692072, 5.36479, 15.791338], [8.062528, -2.67476, 15.519738], [8.059397, 0.032864, 15.791338], [9.422802, 4.045449, 17.599945], [4.035563, 4.025347, 17.599945], [6.715907, 1.372307, 17.599945], [1.328668, 1.352205, 17.599945], [1.345544, 4.042224, 17.627482], [0.002148, 0.012033, 0.010569], [8.048191, 0.004111, 0.010569], [8.054606, 2.713164, 0.010569], [2.696864, 2.68449, 0.010569], [2.703279, 5.393543, 0.010569], [1.328668, 1.352205, 1.924476], [1.345544, 4.042224, 1.896938], [9.422802, 4.045449, 1.924476], [4.035563, 4.025347, 1.924476], [6.715907, 1.372307, 1.924476], [2.668111, 2.695696, 3.733082], [2.692072, 5.36479, 3.733082], [5.375735, 2.698827, 4.004682], [8.059397, 0.032864, 3.733082], [8.083359, 2.701958, 3.733082], [2.972624, 6.206444, 13.484723], [7.778846, -0.80879, 13.484723], [7.241705, 2.98251, 13.484723], [9.405925, 1.35543, 13.756323], [3.509765, 2.415144, 13.484723], [7.537876, 1.098317, 11.676117], [1.602657, 2.174174, 11.676117], [9.148812, 3.22348, 11.676117], [3.213594, 4.299337, 11.676117], [5.375735, 2.698827, 11.64858], [9.405925, 1.35543, 9.76221], [3.480039, 2.423431, 9.76221], [2.964337, 6.176718, 9.76221], [7.787133, -0.779064, 9.76221], [7.271431, 2.974223, 9.76221], [3.213594, 4.299337, 7.848304], [8.062528, -2.67476, 7.875841], [7.537876, 1.098317, 7.848304], [1.602657, 2.174174, 7.848304], [9.148812, 3.22348, 7.848304], [7.778846, -0.80879, 6.039697], [7.241705, 2.98251, 6.039697], [9.405925, 1.35543, 5.768097], [3.509765, 2.415144, 6.039697], [2.972624, 6.206444, 6.039697], [2.709772, 0.015165, 15.791338], [8.041698, 5.382489, 15.791338], [5.378866, -0.008797, 15.791338], [5.375735, 2.698827, 15.519738], [5.372603, 5.406451, 15.791338], [4.049214, 1.358655, 17.599945], [6.722357, -1.34824, 17.599945], [4.029113, 6.745894, 17.599945], [6.702255, 4.038999, 17.599945], [4.032338, -1.331364, 17.627482], [5.375735, 2.698827, 0.010569], [5.361397, 5.377698, 0.010569], [2.681018, 0.026371, 0.010569], [8.070451, 5.371283, 0.010569], [5.390072, 0.019956, 0.010569], [6.702255, 4.038999, 1.924476], [4.032338, -1.331364, 1.896938], [4.049214, 1.358655, 1.924476], [6.722357, -1.34824, 1.924476], [4.029113, 6.745894, 1.924476], [8.041698, 5.382489, 3.733082], [5.378866, -0.008797, 3.733082], [8.062528, -2.67476, 4.004682], [5.372603, 5.406451, 3.733082], [2.709772, 0.015165, 3.733082], [5.659418, 0.832857, 13.484723], [5.092052, 4.564797, 13.484723], [1.868117, 0.295716, 13.484723], [4.032338, -1.331364, 13.756323], [8.883352, 5.101938, 13.484723], [4.851082, 6.471904, 11.676117], [6.976245, 4.860968, 11.676117], [3.775225, 0.536686, 11.676117], [5.900388, -1.07425, 11.676117], [8.062528, -2.67476, 11.64858], [4.032338, -1.331364, 9.76221], [8.853626, 5.110225, 9.76221], [5.65113, 0.803131, 9.76221], [5.100339, 4.594523, 9.76221], [1.897844, 0.287429, 9.76221], [5.900388, -1.07425, 7.848304], [5.375735, 2.698827, 7.875841], [4.851082, 6.471904, 7.848304], [6.976245, 4.860968, 7.848304], [3.775225, 0.536686, 7.848304], [5.092052, 4.564797, 6.039697], [1.868117, 0.295716, 6.039697], [4.032338, -1.331364, 5.768097], [8.883352, 5.101938, 6.039697], [5.659418, 0.832857, 6.039697]]}, "relaxed_by_dft_angstrom": {"symbols": ["Rh", "Rh", "Rh", "Rh", "Rh", "Rh", "Rh", "Rh", "Rh", "Rh", "Rh", "Rh", "Rh", "Rh", "Rh", "Rh", "Rh", "Rh", "Rh", "Rh", "Rh", "Rh", "Rh", "Rh", "Rh", "Rh", "Rh", "Rh", "Rh", "Rh", "Rh", "Rh", "Rh", "Rh", "Rh", "Rh", "Rh", "Rh", "Rh", "Rh", "Rh", "Rh", "Rh", "Rh", "Rh", "Rh", "Rh", "Rh", "Rh", "Rh", "Rh", "Rh", "Rh", "Rh", "Rh", "Rh", "Rh", "Rh", "Rh", "Rh", "Rh", "Rh", "Rh", "Rh", "Rh", "Rh", "Rh", "Rh", "Rh", "Rh", "Rh", "Rh", "Rh", "Rh", "Rh", "Rh", "Rh", "Rh", "Rh", "Rh", "Rh", "Rh", "Rh", "Rh", "Rh", "Rh", "Rh", "Rh", "Rh", "Rh", "Rh", "Rh", "Rh", "Rh", "Rh", "Rh", "Rh", "Rh", "Rh", "Rh"], "cell": [[8.060381, -2.686794, 0.0], [2.686794, 8.060381, 0.0], [0.0, 0.0, 19.503282]], "positions": [[8.09272, 2.694908, 15.78222], [2.65875, 2.702746, 15.78222], [2.685023, 5.35543, 15.78222], [8.062528, -2.674761, 15.528626], [8.066447, 0.042224, 15.78222], [9.417969, 4.045945, 17.601695], [4.03606, 4.030181, 17.601695], [6.71541, 1.367473, 17.601695], [1.333501, 1.351709, 17.601695], [1.345544, 4.042224, 17.639641], [0.002147, 0.012033, 0.010569], [8.04953, 7.3e-05, 0.010569], [8.050569, 2.711825, 0.010569], [2.700901, 2.685829, 0.010569], [2.701939, 5.397581, 0.010569], [1.333501, 1.351709, 1.922726], [1.345544, 4.042224, 1.884779], [9.417969, 4.045945, 1.922726], [4.03606, 4.030181, 1.922726], [6.71541, 1.367473, 1.922726], [2.65875, 2.702746, 3.7422], [2.685023, 5.35543, 3.7422], [5.375735, 2.698827, 3.995795], [8.066447, 0.042224, 3.7422], [8.09272, 2.694908, 3.7422], [2.9726, 6.218163, 13.493841], [7.778869, -0.820509, 13.493841], [7.229986, 2.982486, 13.493841], [9.405925, 1.35543, 13.747436], [3.521483, 2.415168, 13.493841], [7.535373, 1.094152, 11.674367], [1.606822, 2.171672, 11.674367], [9.144648, 3.225982, 11.674367], [3.216097, 4.303502, 11.674367], [5.375735, 2.698827, 11.63642], [9.405925, 1.35543, 9.76221], [3.477612, 2.426925, 9.76221], [2.960843, 6.174292, 9.76221], [7.790626, -0.776638, 9.76221], [7.273857, 2.970729, 9.76221], [3.216097, 4.303502, 7.850054], [8.062528, -2.674761, 7.888], [7.535373, 1.094152, 7.850054], [1.606822, 2.171672, 7.850054], [9.144648, 3.225982, 7.850054], [7.778869, -0.820509, 6.030579], [7.229986, 2.982486, 6.030579], [9.405925, 1.35543, 5.776985], [3.521483, 2.415168, 6.030579], [2.9726, 6.218163, 6.030579], [2.719132, 0.008115, 15.78222], [8.032337, 5.389539, 15.78222], [5.371816, -0.018158, 15.78222], [5.375735, 2.698827, 15.528626], [5.379654, 5.415812, 15.78222], [4.044381, 1.359152, 17.601695], [6.722853, -1.343407, 17.601695], [4.028616, 6.741061, 17.601695], [6.707088, 4.038502, 17.601695], [4.032338, -1.331364, 17.639641], [5.375735, 2.698827, 0.010569], [5.362737, 5.373661, 0.010569], [2.676981, 0.025032, 0.010569], [8.074489, 5.372622, 0.010569], [5.388733, 0.023993, 0.010569], [6.707088, 4.038502, 1.922726], [4.032338, -1.331364, 1.884779], [4.044381, 1.359152, 1.922726], [6.722853, -1.343407, 1.922726], [4.028616, 6.741061, 1.922726], [8.032337, 5.389539, 3.7422], [5.371816, -0.018158, 3.7422], [8.062528, -2.674761, 3.995795], [5.379654, 5.415812, 3.7422], [2.719132, 0.008115, 3.7422], [5.659394, 0.844576, 13.493841], [5.092076, 4.553078, 13.493841], [1.856399, 0.295693, 13.493841], [4.032338, -1.331364, 13.747436], [8.895071, 5.101961, 13.493841], [4.84858, 6.46774, 11.674367], [6.98041, 4.858465, 11.674367], [3.77106, 0.539189, 11.674367], [5.90289, -1.070086, 11.674367], [8.062528, -2.674761, 11.63642], [4.032338, -1.331364, 9.76221], [8.8512, 5.113719, 9.76221], [5.647637, 0.800705, 9.76221], [5.103833, 4.596949, 9.76221], [1.90027, 0.283935, 9.76221], [5.90289, -1.070086, 7.850054], [5.375735, 2.698827, 7.888], [4.84858, 6.46774, 7.850054], [6.98041, 4.858465, 7.850054], [3.77106, 0.539189, 7.850054], [5.092076, 4.553078, 6.030579], [1.856399, 0.295693, 6.030579], [4.032338, -1.331364, 5.776985], [8.895071, 5.101961, 6.030579], [5.659394, 0.844576, 6.030579]]}}, {"cell": "Σ5(100) twist boundary with one Ti", "site": "in place of one Rh, 0.1 Å from site 3, with like sites only 2.67 Å apart, 12 neighbours at 2.60–2.74 Å and the next at 3.74", "energy_from_the_grain_eV": -0.181, "k_mesh": [4, 4, 2], "energy_eV": -637608.1097273085, "stress_GPa": [[0.574, 0.0228, 0.001], [0.0228, 0.5431, -0.1835], [0.001, -0.1835, -0.2476]], "total_site_moment_bohr_magnetons": 0.0, "start_made_by": "relaxation in the learned potential PET-OMat", "start_angstrom": {"symbols": ["Rh", "Rh", "Rh", "Rh", "Rh", "Rh", "Rh", "Rh", "Rh", "Rh", "Rh", "Rh", "Rh", "Rh", "Rh", "Rh", "Rh", "Ti", "Rh", "Rh", "Rh", "Rh", "Rh", "Rh", "Rh", "Rh", "Rh", "Rh", "Rh", "Rh", "Rh", "Rh", "Rh", "Rh", "Rh", "Rh", "Rh", "Rh", "Rh", "Rh", "Rh", "Rh", "Rh", "Rh", "Rh", "Rh", "Rh", "Rh", "Rh", "Rh", "Rh", "Rh", "Rh", "Rh", "Rh", "Rh", "Rh", "Rh", "Rh", "Rh", "Rh", "Rh", "Rh", "Rh", "Rh", "Rh", "Rh", "Rh", "Rh", "Rh", "Rh", "Rh", "Rh", "Rh", "Rh", "Rh", "Rh", "Rh", "Rh", "Rh", "Rh", "Rh", "Rh", "Rh", "Rh", "Rh", "Rh", "Rh", "Rh", "Rh", "Rh", "Rh", "Rh", "Rh", "Rh", "Rh", "Rh", "Rh", "Rh", "Rh"], "cell": [[8.060381, -2.686794, 0.0], [2.686794, 8.060381, 0.0], [0.0, 0.0, 19.503282]], "positions": [[8.09494, 2.685344, 15.786294], [2.654182, 2.686088, 15.783416], [2.688971, 5.344383, 15.783032], [8.065834, -2.680777, 15.535821], [8.070443, 0.034454, 15.784756], [9.421009, 4.035176, 17.607695], [4.05209, 4.009202, 17.591038], [6.70852, 1.346709, 17.593202], [1.343994, 1.351291, 17.599156], [1.350512, 4.033437, 17.644445], [0.004087, -0.006485, 0.011967], [8.053363, -0.011067, 0.016461], [8.058645, 2.706637, 0.01606], [2.701822, 2.669505, 0.01371], [2.695933, 5.388295, 0.018517], [1.32732, 1.307304, 1.926759], [1.350485, 4.040526, 1.884963], [9.433364, 4.023433, 1.982057], [4.013118, 4.027051, 1.929638], [6.725775, 1.383562, 1.927157], [2.65167, 2.67457, 3.743269], [2.690604, 5.327924, 3.759412], [5.372828, 2.707134, 4.002113], [8.073901, 0.020697, 3.733711], [8.086792, 2.660209, 3.745435], [2.969393, 6.23377, 13.499435], [7.775221, -0.806444, 13.495082], [7.226539, 3.000001, 13.50204], [9.404228, 1.36717, 13.750067], [3.519861, 2.433675, 13.493482], [7.532076, 1.111137, 11.67987], [1.604799, 2.189245, 11.679113], [9.141819, 3.243121, 11.679461], [3.212216, 4.321374, 11.678384], [5.374453, 2.716644, 11.640218], [9.402754, 1.375715, 9.767139], [3.475446, 2.444547, 9.766666], [2.958559, 6.194682, 9.766692], [7.787926, -0.756077, 9.766891], [7.272152, 2.988389, 9.767151], [3.21182, 4.323297, 7.854821], [8.062063, -2.650702, 7.891661], [7.5315, 1.115599, 7.85454], [1.604225, 2.193427, 7.855446], [9.142991, 3.246341, 7.854483], [7.776216, -0.798342, 6.037293], [7.227644, 3.01634, 6.04001], [9.398031, 1.370981, 5.781088], [3.519826, 2.438, 6.036998], [2.966717, 6.240689, 6.03594], [2.725265, -0.006719, 15.785369], [8.036018, 5.381032, 15.786528], [5.379408, -0.022513, 15.782172], [5.3706, 2.699526, 15.533847], [5.383022, 5.407282, 15.784123], [4.044467, 1.347585, 17.605355], [6.728108, -1.355024, 17.605894], [4.029915, 6.728338, 17.606605], [6.712447, 4.026096, 17.606213], [4.02532, -1.334126, 17.634462], [5.377825, 2.690036, 0.011276], [5.362711, 5.363337, 0.014995], [2.683261, 0.006435, 0.016888], [8.081214, 5.356603, 0.005421], [5.398255, 0.013349, 0.0121], [6.724823, 4.029472, 1.9275], [4.071683, -1.354806, 1.88882], [4.05011, 1.345785, 1.926034], [6.723794, -1.37836, 1.929495], [4.017493, 6.724695, 1.936323], [8.035991, 5.377182, 3.746181], [5.385928, -0.023151, 3.74857], [8.077539, -2.675365, 3.993603], [5.391374, 5.409758, 3.744383], [2.735573, -0.014233, 3.74691], [5.655569, 0.860882, 13.497839], [5.089426, 4.569672, 13.493222], [1.8555, 0.312866, 13.501709], [4.034965, -1.319258, 13.752542], [8.893532, 5.118776, 13.495047], [4.844761, 6.485581, 11.679136], [6.978596, 4.875204, 11.678552], [3.768697, 0.5565, 11.6789], [5.899512, -1.053941, 11.677628], [8.060306, -2.65693, 11.640459], [4.029443, -1.311654, 9.768259], [8.849783, 5.132159, 9.766692], [5.64405, 0.820374, 9.767002], [5.100929, 4.616793, 9.768174], [1.897951, 0.302928, 9.769077], [5.900972, -1.049086, 7.853309], [5.37343, 2.721533, 7.894341], [4.843729, 6.487108, 7.857513], [6.979444, 4.881149, 7.856641], [3.769328, 0.5609, 7.856154], [5.088294, 4.573794, 6.038574], [1.859441, 0.31793, 6.037714], [4.019282, -1.30049, 5.810395], [8.896816, 5.123323, 6.034878], [5.657399, 0.868575, 6.031968]]}, "relaxed_by_dft_angstrom": {"symbols": ["Rh", "Rh", "Rh", "Rh", "Rh", "Rh", "Rh", "Rh", "Rh", "Rh", "Rh", "Rh", "Rh", "Rh", "Rh", "Rh", "Rh", "Ti", "Rh", "Rh", "Rh", "Rh", "Rh", "Rh", "Rh", "Rh", "Rh", "Rh", "Rh", "Rh", "Rh", "Rh", "Rh", "Rh", "Rh", "Rh", "Rh", "Rh", "Rh", "Rh", "Rh", "Rh", "Rh", "Rh", "Rh", "Rh", "Rh", "Rh", "Rh", "Rh", "Rh", "Rh", "Rh", "Rh", "Rh", "Rh", "Rh", "Rh", "Rh", "Rh", "Rh", "Rh", "Rh", "Rh", "Rh", "Rh", "Rh", "Rh", "Rh", "Rh", "Rh", "Rh", "Rh", "Rh", "Rh", "Rh", "Rh", "Rh", "Rh", "Rh", "Rh", "Rh", "Rh", "Rh", "Rh", "Rh", "Rh", "Rh", "Rh", "Rh", "Rh", "Rh", "Rh", "Rh", "Rh", "Rh", "Rh", "Rh", "Rh", "Rh"], "cell": [[8.060381, -2.686794, 0.0], [2.686794, 8.060381, 0.0], [0.0, 0.0, 19.503282]], "positions": [[8.090383, 2.682465, 15.788168], [2.657393, 2.682283, 15.782581], [2.691181, 5.343107, 15.783923], [8.067236, -2.681079, 15.544102], [8.070496, 0.031598, 15.787468], [9.419971, 4.032979, 17.611246], [4.054899, 4.007589, 17.591288], [6.70826, 1.340809, 17.595295], [1.344979, 1.352918, 17.599022], [1.351792, 4.034681, 17.643069], [-0.001691, -0.015183, 0.020118], [8.052459, -0.015603, 0.017126], [8.063446, 2.706854, 0.020565], [2.698562, 2.666162, 0.013436], [2.690705, 5.387543, 0.021557], [1.321134, 1.305538, 1.927657], [1.345845, 4.042934, 1.889639], [9.438479, 4.024126, 1.996147], [4.010165, 4.023543, 1.926979], [6.727669, 1.381204, 1.922477], [2.653562, 2.669161, 3.74154], [2.690803, 5.32129, 3.763123], [5.37455, 2.700939, 3.991707], [8.069928, 0.01865, 3.734377], [8.078407, 2.659959, 3.742696], [2.968628, 6.234707, 13.501232], [7.776454, -0.803239, 13.495072], [7.229567, 3.001778, 13.501203], [9.404438, 1.370166, 13.747512], [3.51915, 2.438754, 13.491975], [7.532015, 1.11343, 11.679201], [1.605547, 2.190758, 11.677737], [9.142258, 3.246424, 11.677855], [3.213422, 4.324789, 11.678075], [5.374646, 2.719137, 11.640735], [9.403294, 1.378249, 9.76744], [3.475208, 2.446954, 9.765565], [2.959508, 6.196394, 9.765126], [7.788286, -0.753077, 9.766838], [7.271356, 2.99183, 9.765353], [3.212594, 4.324096, 7.853616], [8.061289, -2.647555, 7.889341], [7.531777, 1.120872, 7.853091], [1.602645, 2.195261, 7.854705], [9.145262, 3.249013, 7.85376], [7.777283, -0.793848, 6.038304], [7.233002, 3.02275, 6.040496], [9.398908, 1.372004, 5.789146], [3.518866, 2.439961, 6.034555], [2.969037, 6.242068, 6.034905], [2.725192, -0.007059, 15.786203], [8.036049, 5.379812, 15.790341], [5.380758, -0.022695, 15.781725], [5.371255, 2.696974, 15.533826], [5.38194, 5.403597, 15.786748], [4.044044, 1.344446, 17.607652], [6.728239, -1.359884, 17.606639], [4.026919, 6.727588, 17.607712], [6.714449, 4.022586, 17.608944], [4.020217, -1.335016, 17.633115], [5.378343, 2.688954, 0.011392], [5.35943, 5.362497, 0.016094], [2.68113, 0.002626, 0.020258], [8.08464, 5.348836, 0.009418], [5.40051, 0.008715, 0.01239], [6.727838, 4.029468, 1.926603], [4.072951, -1.359378, 1.88988], [4.048601, 1.341316, 1.92378], [6.726825, -1.385415, 1.930537], [4.011715, 6.719503, 1.937827], [8.034698, 5.375096, 3.747198], [5.384825, -0.024059, 3.74655], [8.077615, -2.682135, 3.977579], [5.389616, 5.401795, 3.741639], [2.733777, -0.018049, 3.745719], [5.6542, 0.862275, 13.497671], [5.090486, 4.575789, 13.492489], [1.859212, 0.315635, 13.501663], [4.037125, -1.314811, 13.74498], [8.893018, 5.12207, 13.496215], [4.844934, 6.488272, 11.679544], [6.978936, 4.877502, 11.679173], [3.770091, 0.558427, 11.677168], [5.900977, -1.051164, 11.676102], [8.060529, -2.654227, 11.642353], [4.030213, -1.311207, 9.765728], [8.851545, 5.134674, 9.765343], [5.643174, 0.823145, 9.765734], [5.101105, 4.618415, 9.766959], [1.898194, 0.304671, 9.767681], [5.901718, -1.045812, 7.852578], [5.372374, 2.723362, 7.889416], [4.84461, 6.490038, 7.856202], [6.978997, 4.883949, 7.8565], [3.769538, 0.56445, 7.8555], [5.086121, 4.578749, 6.036677], [1.86235, 0.319796, 6.036624], [4.022351, -1.297583, 5.810691], [8.894409, 5.131544, 6.038361], [5.65914, 0.869862, 6.029574]]}}, {"cell": "Σ5(100) twist boundary with one Ti", "site": "in place of one Rh, 0.1 Å from site 1, with like sites only 2.46 Å apart, 10 neighbours at 2.39–2.73 Å and the next at 3.37", "energy_from_the_grain_eV": 0.008, "k_mesh": [4, 4, 2], "energy_eV": -637607.9206434735, "stress_GPa": [[0.5782, 0.0295, -0.0585], [0.0295, 0.604, 0.0659], [-0.0585, 0.0659, -0.2227]], "total_site_moment_bohr_magnetons": 0.0, "start_made_by": "relaxation in the learned potential PET-OMat", "start_angstrom": {"symbols": ["Rh", "Rh", "Rh", "Rh", "Rh", "Rh", "Rh", "Rh", "Rh", "Rh", "Rh", "Rh", "Rh", "Rh", "Rh", "Rh", "Rh", "Rh", "Rh", "Rh", "Rh", "Rh", "Rh", "Rh", "Rh", "Rh", "Rh", "Rh", "Rh", "Rh", "Rh", "Rh", "Rh", "Rh", "Rh", "Rh", "Rh", "Rh", "Rh", "Rh", "Rh", "Rh", "Rh", "Rh", "Rh", "Rh", "Rh", "Rh", "Rh", "Rh", "Rh", "Rh", "Rh", "Rh", "Rh", "Rh", "Rh", "Rh", "Rh", "Rh", "Rh", "Rh", "Rh", "Rh", "Rh", "Rh", "Rh", "Rh", "Rh", "Rh", "Rh", "Rh", "Rh", "Rh", "Ti", "Rh", "Rh", "Rh", "Rh", "Rh", "Rh", "Rh", "Rh", "Rh", "Rh", "Rh", "Rh", "Rh", "Rh", "Rh", "Rh", "Rh", "Rh", "Rh", "Rh", "Rh", "Rh", "Rh", "Rh", "Rh"], "cell": [[8.060381, -2.686794, 0.0], [2.686794, 8.060381, 0.0], [0.0, 0.0, 19.503282]], "positions": [[8.097246, 2.701039, 15.782695], [2.662973, 2.709479, 15.785766], [2.687334, 5.366304, 15.786772], [8.061992, -2.668747, 15.533199], [8.072302, 0.047072, 15.788218], [9.41826, 4.05934, 17.606712], [4.041127, 4.03762, 17.60119], [6.723548, 1.367605, 17.607439], [1.339411, 1.358298, 17.608888], [1.355022, 4.05149, 17.64353], [0.011199, 0.019005, 0.016007], [8.042634, 0.019524, 0.003725], [8.054472, 2.721058, 0.012844], [2.70728, 2.69005, 0.01401], [2.692925, 5.38938, -0.006684], [1.352051, 1.351788, 1.934796], [1.359133, 4.057322, 1.88178], [9.422357, 4.060881, 1.923772], [4.03932, 4.04298, 1.9292], [6.718499, 1.365491, 1.929738], [2.653563, 2.725294, 3.745187], [2.693611, 5.389772, 3.741664], [5.363233, 2.666291, 3.994133], [8.099539, 0.045955, 3.74765], [8.095269, 2.701898, 3.74151], [2.969703, 6.21971, 13.49579], [7.77641, -0.819708, 13.498942], [7.225097, 2.984021, 13.498841], [9.403104, 1.358293, 13.753115], [3.517463, 2.415024, 13.497414], [7.530398, 1.095651, 11.679173], [1.602534, 2.171431, 11.678519], [9.141873, 3.222964, 11.679719], [3.212417, 4.302685, 11.680833], [5.371595, 2.700312, 11.641349], [9.401708, 1.355312, 9.767307], [3.473468, 2.426899, 9.765844], [2.957462, 6.172662, 9.768112], [7.787214, -0.775476, 9.768484], [7.270286, 2.969466, 9.767476], [3.214785, 4.304708, 7.852944], [8.039276, -2.677272, 7.904946], [7.53013, 1.092344, 7.852221], [1.601241, 2.181784, 7.86102], [9.143191, 3.222866, 7.850856], [7.778086, -0.825621, 6.030846], [7.223841, 2.979881, 6.031085], [9.407713, 1.358341, 5.789031], [3.520481, 2.403631, 6.029181], [2.979552, 6.222175, 6.034617], [2.723332, 0.015403, 15.784395], [8.031373, 5.396712, 15.788431], [5.376383, -0.013206, 15.785979], [5.378493, 2.69955, 15.534988], [5.382561, 5.423005, 15.783931], [4.049199, 1.366182, 17.607547], [6.727037, -1.336641, 17.60444], [4.031849, 6.748444, 17.607156], [6.706173, 4.042001, 17.605849], [4.034985, -1.322807, 17.646288], [5.391902, 2.723514, -0.002071], [5.362281, 5.387917, 0.018019], [2.680281, 0.032595, 0.018472], [8.089746, 5.371542, 0.003419], [5.390262, 0.032963, 0.017392], [6.702327, 4.042792, 1.922141], [4.024644, -1.312167, 1.89048], [4.042236, 1.357568, 1.935857], [6.729959, -1.337508, 1.924928], [4.043781, 6.771459, 1.946998], [8.015216, 5.396763, 3.746489], [5.382144, -0.027169, 3.751885], [8.081495, -2.668777, 3.987238], [5.391898, 5.427489, 3.751084], [2.7503, 0.026252, 3.810761], [5.655294, 0.844773, 13.495997], [5.08787, 4.553874, 13.498774], [1.852605, 0.29644, 13.498303], [4.028993, -1.330159, 13.752008], [8.891514, 5.102337, 13.498972], [4.845746, 6.467593, 11.678331], [6.980774, 4.857791, 11.677219], [3.767553, 0.539402, 11.678226], [5.899268, -1.070162, 11.680958], [8.059123, -2.67501, 11.641282], [4.028708, -1.331477, 9.766398], [8.849338, 5.113247, 9.768158], [5.645637, 0.800742, 9.768643], [5.100436, 4.594726, 9.768902], [1.896058, 0.283511, 9.764025], [5.900912, -1.072108, 7.852673], [5.370933, 2.696273, 7.892985], [4.846668, 6.464479, 7.859347], [6.981008, 4.847507, 7.862774], [3.76334, 0.536974, 7.857115], [5.094927, 4.552636, 6.040402], [1.859046, 0.291669, 6.026934], [4.021142, -1.331307, 5.773343], [8.892377, 5.0986, 6.032032], [5.649528, 0.839578, 6.041539]]}, "relaxed_by_dft_angstrom": {"symbols": ["Rh", "Rh", "Rh", "Rh", "Rh", "Rh", "Rh", "Rh", "Rh", "Rh", "Rh", "Rh", "Rh", "Rh", "Rh", "Rh", "Rh", "Rh", "Rh", "Rh", "Rh", "Rh", "Rh", "Rh", "Rh", "Rh", "Rh", "Rh", "Rh", "Rh", "Rh", "Rh", "Rh", "Rh", "Rh", "Rh", "Rh", "Rh", "Rh", "Rh", "Rh", "Rh", "Rh", "Rh", "Rh", "Rh", "Rh", "Rh", "Rh", "Rh", "Rh", "Rh", "Rh", "Rh", "Rh", "Rh", "Rh", "Rh", "Rh", "Rh", "Rh", "Rh", "Rh", "Rh", "Rh", "Rh", "Rh", "Rh", "Rh", "Rh", "Rh", "Rh", "Rh", "Rh", "Ti", "Rh", "Rh", "Rh", "Rh", "Rh", "Rh", "Rh", "Rh", "Rh", "Rh", "Rh", "Rh", "Rh", "Rh", "Rh", "Rh", "Rh", "Rh", "Rh", "Rh", "Rh", "Rh", "Rh", "Rh", "Rh"], "cell": [[8.060381, -2.686794, 0.0], [2.686794, 8.060381, 0.0], [0.0, 0.0, 19.503282]], "positions": [[8.094382, 2.705195, 15.781715], [2.663197, 2.710877, 15.787134], [2.686237, 5.366479, 15.786288], [8.061137, -2.665877, 15.539856], [8.066267, 0.047563, 15.788357], [9.418451, 4.058005, 17.604235], [4.038821, 4.038799, 17.602006], [6.717676, 1.374359, 17.604823], [1.336609, 1.35966, 17.609257], [1.347865, 4.051283, 17.640409], [0.009966, 0.020995, 0.017164], [8.037131, 0.023539, 0.004148], [8.052201, 2.72363, 0.012824], [2.702304, 2.688681, 0.016261], [2.690987, 5.38824, -0.006948], [1.348199, 1.35342, 1.933753], [1.358709, 4.055708, 1.885198], [9.422846, 4.062265, 1.926479], [4.035455, 4.040965, 1.929878], [6.71742, 1.371563, 1.931159], [2.660581, 2.721542, 3.747633], [2.693577, 5.397952, 3.741168], [5.358363, 2.64751, 3.984553], [8.103486, 0.041009, 3.747419], [8.096135, 2.70396, 3.742664], [2.969975, 6.217652, 13.496603], [7.778433, -0.819701, 13.498651], [7.228359, 2.981286, 13.496224], [9.402775, 1.356843, 13.748756], [3.516825, 2.414057, 13.49847], [7.533312, 1.093609, 11.680212], [1.604427, 2.169589, 11.678174], [9.143992, 3.221251, 11.678157], [3.214568, 4.3014, 11.679699], [5.372328, 2.698394, 11.642665], [9.404033, 1.353889, 9.76508], [3.474204, 2.424237, 9.766374], [2.95938, 6.173391, 9.766752], [7.789177, -0.778173, 9.766146], [7.27354, 2.966642, 9.767201], [3.220296, 4.304417, 7.854725], [8.043033, -2.677697, 7.894674], [7.531965, 1.092854, 7.852162], [1.599709, 2.180992, 7.858375], [9.146512, 3.221825, 7.846225], [7.775225, -0.818882, 6.031117], [7.223282, 2.978404, 6.028614], [9.410757, 1.354574, 5.792938], [3.519717, 2.408378, 6.04027], [2.984077, 6.216772, 6.037731], [2.719708, 0.018968, 15.786247], [8.033389, 5.401629, 15.78799], [5.375948, -0.007815, 15.789705], [5.378015, 2.703571, 15.539148], [5.381716, 5.423893, 15.783876], [4.046644, 1.36939, 17.609474], [6.724628, -1.333491, 17.607276], [4.030169, 6.749024, 17.608318], [6.70766, 4.047479, 17.604496], [4.033507, -1.319445, 17.645432], [5.389024, 2.726979, 0.001134], [5.362265, 5.390044, 0.019382], [2.679224, 0.03531, 0.019676], [8.089025, 5.372436, 0.003951], [5.386999, 0.035267, 0.022586], [6.700092, 4.049748, 1.926088], [4.020777, -1.312792, 1.893259], [4.043598, 1.358568, 1.93886], [6.725623, -1.338025, 1.924491], [4.036683, 6.769096, 1.941242], [8.003253, 5.400147, 3.751062], [5.381253, -0.022958, 3.749634], [8.090883, -2.665498, 3.974617], [5.382943, 5.437652, 3.754831], [2.728784, 0.01862, 3.804764], [5.657038, 0.841862, 13.496195], [5.090297, 4.554035, 13.498544], [1.856067, 0.292861, 13.497673], [4.03051, -1.332166, 13.748637], [8.892234, 5.098981, 13.500218], [4.845971, 6.465089, 11.676588], [6.981928, 4.856049, 11.676061], [3.768323, 0.537597, 11.678124], [5.900562, -1.071557, 11.681198], [8.059888, -2.675972, 11.642989], [4.030792, -1.333769, 9.767044], [8.849188, 5.110843, 9.768488], [5.648607, 0.796874, 9.769431], [5.102951, 4.591185, 9.767781], [1.895889, 0.282306, 9.762715], [5.902985, -1.078746, 7.851073], [5.373431, 2.694654, 7.894728], [4.851759, 6.46738, 7.856202], [6.980929, 4.84636, 7.860032], [3.768675, 0.535933, 7.858607], [5.098184, 4.547785, 6.039751], [1.881849, 0.289625, 6.021172], [4.023861, -1.33254, 5.787343], [8.90138, 5.099527, 6.023823], [5.648971, 0.838753, 6.043458]]}}, {"cell": "Σ5(100) twist boundary with one Ti", "site": "in place of one Rh, 0.1 Å from site 2, 12 neighbours at 2.72–2.80 Å and the next at 3.75", "energy_from_the_grain_eV": 0.045, "k_mesh": [4, 4, 2], "energy_eV": -637607.8828716866, "stress_GPa": [[0.5466, 0.0, -0.0], [0.0, 0.5466, -0.0], [-0.0, -0.0, -0.463]], "total_site_moment_bohr_magnetons": 0.0, "start_made_by": "relaxation in the learned potential PET-OMat", "start_angstrom": {"symbols": ["Rh", "Rh", "Rh", "Rh", "Rh", "Rh", "Rh", "Rh", "Rh", "Rh", "Rh", "Rh", "Rh", "Rh", "Rh", "Rh", "Rh", "Rh", "Rh", "Rh", "Rh", "Rh", "Rh", "Rh", "Rh", "Rh", "Rh", "Rh", "Rh", "Rh", "Rh", "Rh", "Rh", "Rh", "Rh", "Rh", "Rh", "Rh", "Rh", "Rh", "Rh", "Rh", "Rh", "Rh", "Rh", "Rh", "Rh", "Rh", "Rh", "Rh", "Rh", "Rh", "Rh", "Rh", "Rh", "Rh", "Rh", "Rh", "Rh", "Rh", "Rh", "Rh", "Rh", "Rh", "Rh", "Rh", "Rh", "Rh", "Rh", "Rh", "Rh", "Rh", "Rh", "Rh", "Rh", "Rh", "Rh", "Rh", "Rh", "Rh", "Rh", "Rh", "Rh", "Rh", "Rh", "Rh", "Rh", "Rh", "Rh", "Rh", "Rh", "Rh", "Rh", "Rh", "Rh", "Rh", "Rh", "Ti", "Rh", "Rh"], "cell": [[8.060381, -2.686794, 0.0], [2.686794, 8.060381, 0.0], [0.0, 0.0, 19.503282]], "positions": [[8.092185, 2.697024, 15.786776], [2.660719, 2.707568, 15.786776], [2.684387, 5.36015, 15.786776], [8.063245, -2.671292, 15.533588], [8.068517, 0.044441, 15.786776], [9.415109, 4.047505, 17.607557], [4.034868, 4.037227, 17.607557], [6.718037, 1.367364, 17.607557], [1.337796, 1.357087, 17.607557], [1.346261, 4.045693, 17.64094], [0.002864, 0.015502, 0.01091], [8.052722, -0.000522, 0.014575], [8.047222, 2.712819, 0.014575], [2.705682, 2.691772, 0.014575], [2.700181, 5.405114, 0.014575], [1.324239, 1.365372, 1.915933], [1.346261, 4.045693, 1.891422], [9.428666, 4.039219, 1.915933], [4.026583, 4.02367, 1.915933], [6.726322, 1.380921, 1.915933], [2.661247, 2.703038, 3.744562], [2.688917, 5.360678, 3.744562], [5.376452, 2.702296, 3.999862], [8.063987, 0.043913, 3.744562], [8.091657, 2.701555, 3.744562], [2.975238, 6.218252, 13.49842], [7.777665, -0.81366, 13.49842], [7.234084, 2.987876, 13.49842], [9.406642, 1.358899, 13.758121], [3.518819, 2.416715, 13.49842], [7.535401, 1.099448, 11.681517], [1.605712, 2.174451, 11.681517], [9.147191, 3.23014, 11.681517], [3.217504, 4.305144, 11.681517], [5.376452, 2.702296, 11.644184], [9.406642, 1.358899, 9.769721], [3.478, 2.446549, 9.78119], [2.945405, 6.177432, 9.78119], [7.807498, -0.77284, 9.78119], [7.274904, 2.958043, 9.78119], [3.22053, 4.302551, 7.856998], [8.063245, -2.671292, 7.892452], [7.532375, 1.102041, 7.856998], [1.603119, 2.171425, 7.856998], [9.149785, 3.233166, 7.856998], [7.757085, -0.809301, 6.03132], [7.238442, 3.008456, 6.03132], [9.406642, 1.358899, 5.782391], [3.51446, 2.396136, 6.03132], [2.995818, 6.213893, 6.03132], [2.72033, 0.012933, 15.785744], [8.032573, 5.391658, 15.785744], [5.373883, -0.01517, 15.785744], [5.376452, 2.702296, 15.533588], [5.379022, 5.419761, 15.785744], [4.046581, 1.363529, 17.604016], [6.724478, -1.341421, 17.604016], [4.028425, 6.746012, 17.604016], [6.706322, 4.041062, 17.604016], [4.033055, -1.327895, 17.641671], [5.376452, 2.702296, 0.01091], [5.362354, 5.376969, 0.012704], [2.677538, 0.0296, 0.012704], [8.075367, 5.374991, 0.012704], [5.39055, 0.027622, 0.012704], [6.707682, 4.044598, 1.927645], [4.033055, -1.327895, 1.881372], [4.045221, 1.359993, 1.927645], [6.720942, -1.340061, 1.927645], [4.031961, 6.744652, 1.927645], [8.024745, 5.407978, 3.742932], [5.357563, -0.022998, 3.742932], [8.063245, -2.671292, 3.999862], [5.395342, 5.427589, 3.742932], [2.728158, -0.003387, 3.742932], [5.65914, 0.849982, 13.499404], [5.093765, 4.55461, 13.499404], [1.85518, 0.298191, 13.499404], [4.033055, -1.327895, 13.753667], [8.897725, 5.106401, 13.499404], [4.848845, 6.47101, 11.678685], [6.981325, 4.861481, 11.678685], [3.771579, 0.543111, 11.678685], [5.904059, -1.066419, 11.678685], [8.063245, -2.671292, 11.644184], [4.033055, -1.327895, 9.773544], [8.849956, 5.116743, 9.769111], [5.648799, 0.802213, 9.769111], [5.104106, 4.602378, 9.769111], [1.902948, 0.287848, 9.769111], [5.891747, -1.068527, 7.852043], [5.376452, 2.702296, 7.892452], [4.861157, 6.473118, 7.852043], [6.979217, 4.873793, 7.852043], [3.773687, 0.530798, 7.852043], [5.095067, 4.56048, 6.036608], [1.86105, 0.296888, 6.036608], [4.033055, -1.327895, 5.813046], [8.891855, 5.107704, 6.036608], [5.657838, 0.844112, 6.036608]]}, "relaxed_by_dft_angstrom": {"symbols": ["Rh", "Rh", "Rh", "Rh", "Rh", "Rh", "Rh", "Rh", "Rh", "Rh", "Rh", "Rh", "Rh", "Rh", "Rh", "Rh", "Rh", "Rh", "Rh", "Rh", "Rh", "Rh", "Rh", "Rh", "Rh", "Rh", "Rh", "Rh", "Rh", "Rh", "Rh", "Rh", "Rh", "Rh", "Rh", "Rh", "Rh", "Rh", "Rh", "Rh", "Rh", "Rh", "Rh", "Rh", "Rh", "Rh", "Rh", "Rh", "Rh", "Rh", "Rh", "Rh", "Rh", "Rh", "Rh", "Rh", "Rh", "Rh", "Rh", "Rh", "Rh", "Rh", "Rh", "Rh", "Rh", "Rh", "Rh", "Rh", "Rh", "Rh", "Rh", "Rh", "Rh", "Rh", "Rh", "Rh", "Rh", "Rh", "Rh", "Rh", "Rh", "Rh", "Rh", "Rh", "Rh", "Rh", "Rh", "Rh", "Rh", "Rh", "Rh", "Rh", "Rh", "Rh", "Rh", "Rh", "Rh", "Ti", "Rh", "Rh"], "cell": [[8.060381, -2.686794, 0.0], [2.686794, 8.060381, 0.0], [0.0, 0.0, 19.503282]], "positions": [[8.089422, 2.697339, 15.78802], [2.663482, 2.707252, 15.78802], [2.684702, 5.362913, 15.78802], [8.063245, -2.671292, 15.537944], [8.068202, 0.041678, 15.78802], [9.415239, 4.048772, 17.60658], [4.036135, 4.037096, 17.60658], [6.716769, 1.367496, 17.60658], [1.337665, 1.35582, 17.60658], [1.346261, 4.045693, 17.63787], [0.002864, 0.015502, 0.013567], [8.051392, 0.002209, 0.01344], [8.049953, 2.71415, 0.01344], [2.702951, 2.690442, 0.01344], [2.701512, 5.402382, 0.01344], [1.326249, 1.365309, 1.915521], [1.346261, 4.045693, 1.890648], [9.426655, 4.039283, 1.915521], [4.026645, 4.02568, 1.915521], [6.726259, 1.378912, 1.915521], [2.664449, 2.70723, 3.745274], [2.684724, 5.363881, 3.745274], [5.376452, 2.702296, 3.999494], [8.06818, 0.040711, 3.745274], [8.088455, 2.697361, 3.745274], [2.973032, 6.217399, 13.498343], [7.779872, -0.812808, 13.498343], [7.234936, 2.985669, 13.498343], [9.406642, 1.358899, 13.757686], [3.517968, 2.418922, 13.498343], [7.537266, 1.096006, 11.682195], [1.609154, 2.176316, 11.682195], [9.14375, 3.228275, 11.682195], [3.215638, 4.308585, 11.682195], [5.376452, 2.702296, 11.644068], [9.406642, 1.358899, 9.769444], [3.480029, 2.448133, 9.778617], [2.943821, 6.179461, 9.778617], [7.809083, -0.774869, 9.778617], [7.272875, 2.956458, 9.778617], [3.223065, 4.299972, 7.854824], [8.063245, -2.671292, 7.889383], [7.529839, 1.104619, 7.854824], [1.600541, 2.168889, 7.854824], [9.152363, 3.235702, 7.854824], [7.743313, -0.801864, 6.032518], [7.24588, 3.022228, 6.032518], [9.406642, 1.358899, 5.793859], [3.507024, 2.382363, 6.032518], [3.009591, 6.206455, 6.032518], [2.720424, 0.014029, 15.785019], [8.03248, 5.390563, 15.785019], [5.374979, -0.015264, 15.785019], [5.376452, 2.702296, 15.537944], [5.377925, 5.419855, 15.785019], [4.046499, 1.362639, 17.604821], [6.723588, -1.341338, 17.604821], [4.029316, 6.74593, 17.604821], [6.706405, 4.041953, 17.604821], [4.033055, -1.327895, 17.640661], [5.376452, 2.702296, 0.013567], [5.361694, 5.377291, 0.012803], [2.67786, 0.03026, 0.012803], [8.075044, 5.374332, 0.012803], [5.39121, 0.0273, 0.012803], [6.704875, 4.04379, 1.928399], [4.033055, -1.327895, 1.882782], [4.048028, 1.360801, 1.928399], [6.721751, -1.342868, 1.928399], [4.031153, 6.74746, 1.928399], [8.026553, 5.406856, 3.742145], [5.358685, -0.021191, 3.742145], [8.063245, -2.671292, 3.999494], [5.394219, 5.425782, 3.742145], [2.726351, -0.002265, 3.742145], [5.658641, 0.849033, 13.49826], [5.094263, 4.555558, 13.49826], [1.856127, 0.297691, 13.49826], [4.033055, -1.327895, 13.747265], [8.896777, 5.1069, 13.49826], [4.847862, 6.471274, 11.677385], [6.981062, 4.860499, 11.677385], [3.771842, 0.544093, 11.677385], [5.905042, -1.066682, 11.677385], [8.063245, -2.671292, 11.644068], [4.033055, -1.327895, 9.771388], [8.85049, 5.115498, 9.768239], [5.650043, 0.802746, 9.768239], [5.102861, 4.601845, 9.768239], [1.902414, 0.289093, 9.768239], [5.889389, -1.074017, 7.851364], [5.376452, 2.702296, 7.889383], [4.863515, 6.478608, 7.851364], [6.973727, 4.876152, 7.851364], [3.779177, 0.528439, 7.851364], [5.098153, 4.562215, 6.036724], [1.862784, 0.293801, 6.036724], [4.033055, -1.327895, 5.836363], [8.89012, 5.110791, 6.036724], [5.654751, 0.842377, 6.036724]]}}], "run_times": ["r²SCAN equation of state in the DFT code (1 atoms): 7 s on 16 vCPUs (AMD EPYC).", "vibrations with the learned potential PET-OMat (108 atoms): 112 s on 16 vCPUs (AMD EPYC).", "search for sites, and vibrations, with the learned potential PET-OMat, 4 runs (88 to 108 atoms): 115 to 270 s each on 16 vCPUs (AMD EPYC).", "r²SCAN relaxation, 14 runs (88 to 108 atoms): 40 to 799 s each on 16 vCPUs (AMD EPYC, Intel Xeon).", "search for the boundary's structure with the learned potential PET-OMat, 3 runs (88 to 100 atoms): 59 to 96 s each on 16 vCPUs (AMD EPYC)."]}